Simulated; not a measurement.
{"series": "on several surfaces: SiH₃(NiPr₂) binds at X–H and loses NiPr₂ as HNiPr₂", "what_changes": "the surface", "about": "These values are gathered from the members' own records, and the series may have further members that aren't given here. A pair of members is compared in the methods that have both. The methods disagree on it if two put it in opposite orders, each by more than any stated margin, and it's otherwise too close to tell if one is within that margin. Signs are counted likewise. A percentage is null where the mean size is within the margin. Agreement between methods doesn't show that they're right.", "quantities": [{"quantity": "the barrier from the lowest earlier minimum on the surface to the saddle, in eV", "methods_and_checks": [{"for": ["4H-SiC(0001), with one OH on each top Si atom", "Ge(100)-(2×1), with one OH and one H on each dimer, and every OH on the same side of the row", "Ge(100)-(2×1), with one SH and one H on each dimer, and every SH on the same side of the row", "Si₀.₅Ge₀.₅(100), with OH on each dimer's Si and H on its Ge, on alternate sides of the row", "amorphous SiO₂ with 4.1 OH per nm²", "α-cristobalite SiO₂(101) with 4.9 single silanols per nm²", "α-quartz SiO₂(0001) with 9.7 geminal silanols per nm²", "α-quartz SiO₂(10-10) with 7.6 vicinal silanols per nm²", "β-Si₃N₄(0001) with 6.0 NH₂ and 6.0 NH per nm²"], "about": "Plane-wave PAW DFT on slabs in the DFT code, with no zero-point terms. A learned potential proposed the structures, r²SCAN+rVV10 converged them, and any other method is a single point on those. This sort of step missed our check against measurements. Against 4 measured apparent activation energies, of silanes with silica's OH and of water with Al–CH₃, with zero-point terms added, r²SCAN+rVV10 was off by 0.27 eV on average (31% of their mean size), and too low in 2. On the same structures the error was 0.26 eV (30%) in HSE06-D3(BJ), 0.28 eV (33%) in rev-vdW-DF2, 0.48 eV (56%) in RPBE. Of 5 differences over 0.3 eV between those cases, r²SCAN+rVV10 had the right sign in 3, and was off by 0.45 eV (55%) on average. One reference was measured in supercritical CO₂, and one is our slope through two measured rates. No barrier of a metal precursor, or on a nitride, was checked. As a rough test of energies, one molecule's ligand exchanges in r²SCAN+rVV10 released this share of a whole cycle's measured heat, which includes the film's condensation: 72% for Al₂O₃. RPBE has no dispersion term, so can put a state that dispersion binds, as it does a large adsorbed molecule, far too high. The methods' agreement is therefore also counted without it. A value “on a cluster” is a hybrid's on the slab, corrected to the named method on a cluster that is cut from it, and so isn't independent of that hybrid's."}, {"for": ["AlN(10-10), with one NH₂ on each top Al and one H on each top N", "AlN(10-10), with one OH on each top Al and one H on each top N", "GaAs(110), with one OH on each top Ga and one H on each top As", "GaN(0001), with OH on three in four of the top Ga atoms and H₂O on the rest", "TiN(111), with a full layer of NH in the places of the next N", "TiN(111), with a full layer of O in the places of the next N, and H on one O in three", "amorphous Al₂O₃ with 7.2 OH per nm²", "amorphous InGaZnO₄ with 6.9 OH per nm²", "chlorinated α-Al₂O₃(0001), with 5.1 terminal Cl and 5.1 bridging OH per nm²", "hydroxylated anatase TiO₂(001), with 4.7 terminal OH per nm²", "hydroxylated bixbyite In₂O₃(111), with 3.4 bridging OH per nm²", "hydroxylated bixbyite Y₂O₃(111), with 3.1 bridging OH per nm²", "hydroxylated hexagonal La₂O₃(0001), with 10.0 OH per nm²", "hydroxylated monoclinic HfO₂(-111), with 2.3 terminal OH and 2.3 bridging OH per nm²", "hydroxylated monoclinic HfO₂(-111), with 2.3 terminal OH, 2.3 bridging OH and 2.3 H₂O per nm²", "hydroxylated monoclinic ZrO₂(-111), with 2.3 terminal OH, 2.3 bridging OH and 2.3 H₂O per nm²", "hydroxylated rutile SnO₂(110), with 4.7 terminal OH and 4.7 bridging OH per nm²", "hydroxylated wurtzite ZnO(0001), with 5.6 bridging OH per nm²", "hydroxylated wurtzite ZnO(10-10), with 3.0 terminal OH, 3.0 bridging OH and 3.0 H₂O per nm²", "hydroxylated α-Al₂O₃(0001), with 15.3 bridging OH per nm²", "hydroxylated α-Al₂O₃(0001), with 5.1 terminal OH and 5.1 bridging OH per nm²", "zinc-blende ZnS(110), with one H₂S for each top Zn, a third of them split into SH and H", "θ-TaN(0001), with a full layer of NH in the places of the next N"], "about": "Plane-wave PAW DFT on slabs in the DFT code, with no zero-point terms. A learned potential proposed the structures, r²SCAN+rVV10 converged them, and any other method is a single point on those. This sort of step missed our check against measurements. Against 4 measured apparent activation energies, of silanes with silica's OH and of water with Al–CH₃, with zero-point terms added, r²SCAN+rVV10 was off by 0.27 eV on average (31% of their mean size), and too low in 2. On the same structures the error was 0.26 eV (30%) in HSE06-D3(BJ), 0.28 eV (33%) in rev-vdW-DF2, 0.48 eV (56%) in RPBE. Of 5 differences over 0.3 eV between those cases, r²SCAN+rVV10 had the right sign in 3, and was off by 0.45 eV (55%) on average. One reference was measured in supercritical CO₂, and one is our slope through two measured rates. No barrier of a metal precursor, or on a nitride, was checked. As a rough test of energies, one molecule's ligand exchanges in r²SCAN+rVV10 released this share of a whole cycle's measured heat, which includes the film's condensation: 72% for Al₂O₃. RPBE has no dispersion term, so can put a state that dispersion binds, as it does a large adsorbed molecule, far too high. The methods' agreement is therefore also counted without it."}, {"for": ["Ge(100)-(2×1), with one H on each dimer atom", "Ge(111), with one H on each top Ge atom", "Si₀.₅Ge₀.₅(100)-(2×1), with one H on each dimer atom"], "about": "Plane-wave PAW DFT on slabs in the DFT code, with no zero-point terms. A learned potential proposed the structures, r²SCAN+rVV10 converged them, and any other method is a single point on those. This sort of step hasn't been checked against measurements. Where 17 of our saddles' energies from the gas were set against experiments, mostly for small molecules on silicon and metals, r²SCAN+rVV10 was off by 0.38 eV on average (70% of their mean size), and too low in 16. On the same structures the error was 0.30 eV (55%) in rev-vdW-DF2, 0.28 eV (51%) in RPBE. RPBE has no dispersion term, so can put a state that dispersion binds, as it does a large adsorbed molecule, far too high. The methods' agreement is therefore also counted without it."}, {"for": ["Si(100)-(2×1), with one H on each dimer atom", "Si(110), with one H on each top Si atom"], "about": "Plane-wave PAW DFT on slabs in the DFT code, with no zero-point terms. A learned potential proposed the structures, r²SCAN+rVV10 converged them, and any other method is a single point on those. This sort of step hasn't been checked against measurements. Where 17 of our saddles' energies from the gas were set against experiments, mostly for small molecules on silicon and metals, r²SCAN+rVV10 was off by 0.38 eV on average (70% of their mean size), and too low in 16. On the same structures the error was 0.30 eV (55%) in rev-vdW-DF2, 0.28 eV (51%) in RPBE. RPBE has no dispersion term, so can put a state that dispersion binds, as it does a large adsorbed molecule, far too high. The methods' agreement is therefore also counted without it. A value “on a cluster” is a hybrid's on the slab, corrected to the named method on a cluster that is cut from it, and so isn't independent of that hybrid's."}], "members": [{"member": "4H-SiC(0001), with one OH on each top Si atom", "note": "Its own record lists a doubt.", "r²SCAN+rVV10": 0.62, "CCSD(T) on a cluster": 0.68, "HSE06-D3(BJ)": 0.68, "rev-vdW-DF2": 0.59, "RPBE": 1.23, "ωB97M-V": 0.69}, {"member": "AlN(10-10), with one NH₂ on each top Al and one H on each top N", "note": "Its own record lists a doubt.", "r²SCAN+rVV10": 0.82, "HSE06-D3(BJ)": 0.78, "rev-vdW-DF2": 0.88, "RPBE": 1.51, "ωB97M-V": 1.02}, {"member": "AlN(10-10), with one OH on each top Al and one H on each top N", "note": "Its own record lists a doubt. Its saddle is very loose, or another motion's.", "r²SCAN+rVV10": 0.64, "HSE06-D3(BJ)": 0.6, "rev-vdW-DF2": 0.68, "RPBE": 0.73, "ωB97M-V": 0.65}, {"member": "GaAs(110), with one OH on each top Ga and one H on each top As", "r²SCAN+rVV10": 0.7, "HSE06-D3(BJ)": 0.71, "rev-vdW-DF2": 0.65, "RPBE": 0.87, "ωB97M-V": 0.82}, {"member": "GaN(0001), with OH on three in four of the top Ga atoms and H₂O on the rest", "note": "Its own record lists a doubt.", "r²SCAN+rVV10": 0.24, "HSE06-D3(BJ)": 0.26, "rev-vdW-DF2": 0.3, "RPBE": 0.97, "ωB97M-V": 0.3}, {"member": "Ge(100)-(2×1), with one H on each dimer atom", "r²SCAN+rVV10": 0.56, "HSE06-D3(BJ)": 0.52, "rev-vdW-DF2": 0.46, "RPBE": 0.74, "ωB97M-V": 0.73}, {"member": "Ge(100)-(2×1), with one OH and one H on each dimer, and every OH on the same side of the row", "note": "Its own record lists a doubt.", "r²SCAN+rVV10": 0.5, "CCSD(T) on a cluster": 0.59, "HSE06-D3(BJ)": 0.53, "rev-vdW-DF2": 0.43, "RPBE": 0.56, "ωB97M-V": 0.6}, {"member": "Ge(100)-(2×1), with one SH and one H on each dimer, and every SH on the same side of the row", "r²SCAN+rVV10": 0.29, "CCSD(T) on a cluster": 0.47, "HSE06-D3(BJ)": 0.38, "rev-vdW-DF2": 0.3, "RPBE": 0.68, "ωB97M-V": 0.51}, {"member": "Ge(111), with one H on each top Ge atom", "note": "Its own record lists a doubt.", "r²SCAN+rVV10": 0.67, "HSE06-D3(BJ)": 0.66, "rev-vdW-DF2": 0.61, "RPBE": 0.9, "ωB97M-V": 0.86}, {"member": "Si(100)-(2×1), with one H on each dimer atom", "r²SCAN+rVV10": 0.97, "CCSD(T) on a cluster": 1.1, "HSE06-D3(BJ)": 0.88, "rev-vdW-DF2": 0.95, "RPBE": 1.21, "ωB97M-V": 1.13}, {"member": "Si(110), with one H on each top Si atom", "r²SCAN+rVV10": 1.08, "CCSD(T) on a cluster": 1.24, "HSE06-D3(BJ)": 0.99, "rev-vdW-DF2": 1.06, "RPBE": 1.41, "ωB97M-V": 1.24}, {"member": "Si₀.₅Ge₀.₅(100), with OH on each dimer's Si and H on its Ge, on alternate sides of the row", "r²SCAN+rVV10": 0.4, "CCSD(T) on a cluster": 0.47, "HSE06-D3(BJ)": 0.4, "rev-vdW-DF2": 0.35, "RPBE": 0.3, "ωB97M-V": 0.45}, {"member": "Si₀.₅Ge₀.₅(100)-(2×1), with one H on each dimer atom", "note": "Its own record lists a doubt.", "r²SCAN+rVV10": 0.9, "HSE06-D3(BJ)": 0.78, "rev-vdW-DF2": 0.86, "RPBE": 1.06, "ωB97M-V": 1.05}, {"member": "TiN(111), with a full layer of NH in the places of the next N", "note": "Its own record lists a doubt.", "r²SCAN+rVV10": 1.54, "rev-vdW-DF2": 1.46, "RPBE": 2.11}, {"member": "TiN(111), with a full layer of O in the places of the next N, and H on one O in three", "r²SCAN+rVV10": 0.37, "rev-vdW-DF2": 0.45, "RPBE": 0.77}, {"member": "amorphous Al₂O₃ with 7.2 OH per nm²", "note": "It lies at whichever site of one amorphous patch its own search chose, so a difference from another member can be that of their sites.", "r²SCAN+rVV10": 0.4, "HSE06-D3(BJ)": 0.44, "rev-vdW-DF2": 0.37, "RPBE": 0.52, "ωB97M-V": 0.36}, {"member": "amorphous InGaZnO₄ with 6.9 OH per nm²", "note": "Its own record lists a doubt. It lies at whichever site of one amorphous patch its own search chose, so a difference from another member can be that of their sites.", "r²SCAN+rVV10": 0.54, "HSE06-D3(BJ)": 0.65, "rev-vdW-DF2": 0.44, "RPBE": 0.33, "ωB97M-V": 0.59}, {"member": "amorphous SiO₂ with 4.1 OH per nm²", "note": "It lies at whichever site of one amorphous patch its own search chose, so a difference from another member can be that of their sites.", "r²SCAN+rVV10": 0.21, "CCSD(T) on a cluster": 0.2, "HSE06-D3(BJ)": 0.2, "rev-vdW-DF2": 0.21, "RPBE": 0.25, "ωB97M-V": 0.17}, {"member": "chlorinated α-Al₂O₃(0001), with 5.1 terminal Cl and 5.1 bridging OH per nm²", "note": "No path was found."}, {"member": "hydroxylated anatase TiO₂(001), with 4.7 terminal OH per nm²", "note": "Only a later part of the step has a saddle."}, {"member": "hydroxylated bixbyite In₂O₃(111), with 3.4 bridging OH per nm²", "note": "Its value was withheld."}, {"member": "hydroxylated bixbyite Y₂O₃(111), with 3.1 bridging OH per nm²", "note": "Its own record lists a doubt. Its largest rise ends at a product far above its lowest.", "r²SCAN+rVV10": 1.04, "HSE06-D3(BJ)": 1.01, "rev-vdW-DF2": 0.93, "RPBE": 0.89, "ωB97M-V": 1.19}, {"member": "hydroxylated hexagonal La₂O₃(0001), with 10.0 OH per nm²", "note": "Its own record lists a doubt.", "r²SCAN+rVV10": 0.34, "HSE06-D3(BJ)": 0.41, "rev-vdW-DF2": 0.29, "RPBE": 0.63, "ωB97M-V": 0.52}, {"member": "hydroxylated monoclinic HfO₂(-111), with 2.3 terminal OH and 2.3 bridging OH per nm²", "note": "No path was found."}, {"member": "hydroxylated monoclinic HfO₂(-111), with 2.3 terminal OH, 2.3 bridging OH and 2.3 H₂O per nm²", "note": "Its own record lists a doubt. Its largest rise ends at a product far above its lowest.", "r²SCAN+rVV10": 0.24, "HSE06-D3(BJ)": 0.18, "rev-vdW-DF2": 0.41, "RPBE": 1.23, "ωB97M-V": 0.44}, {"member": "hydroxylated monoclinic ZrO₂(-111), with 2.3 terminal OH, 2.3 bridging OH and 2.3 H₂O per nm²", "note": "Its own record lists a doubt. Its largest rise ends at a product far above its lowest.", "r²SCAN+rVV10": 0.09, "HSE06-D3(BJ)": 0.12, "rev-vdW-DF2": 0.07, "RPBE": 0.12, "ωB97M-V": 0.17}, {"member": "hydroxylated rutile SnO₂(110), with 4.7 terminal OH and 4.7 bridging OH per nm²", "note": "Its own record lists a doubt.", "r²SCAN+rVV10": 0.17, "HSE06-D3(BJ)": 0.22, "rev-vdW-DF2": 0.14, "RPBE": 0.31}, {"member": "hydroxylated wurtzite ZnO(0001), with 5.6 bridging OH per nm²", "note": "Its own record lists a doubt. Its largest rise ends at a product far above its lowest.", "r²SCAN+rVV10": 0.3, "HSE06-D3(BJ)": 0.32, "rev-vdW-DF2": 0.15, "RPBE": 0.48}, {"member": "hydroxylated wurtzite ZnO(10-10), with 3.0 terminal OH, 3.0 bridging OH and 3.0 H₂O per nm²", "note": "Only a later part of the step has a saddle."}, {"member": "hydroxylated α-Al₂O₃(0001), with 15.3 bridging OH per nm²", "r²SCAN+rVV10": 0.98, "HSE06-D3(BJ)": 0.98, "rev-vdW-DF2": 0.94, "RPBE": 1.31, "ωB97M-V": 1.17}, {"member": "hydroxylated α-Al₂O₃(0001), with 5.1 terminal OH and 5.1 bridging OH per nm²", "r²SCAN+rVV10": 0.77, "HSE06-D3(BJ)": 0.77, "rev-vdW-DF2": 0.73, "RPBE": 0.77, "ωB97M-V": 0.89}, {"member": "zinc-blende ZnS(110), with one H₂S for each top Zn, a third of them split into SH and H", "note": "Its value was withheld."}, {"member": "α-cristobalite SiO₂(101) with 4.9 single silanols per nm²", "r²SCAN+rVV10": 0.35, "CCSD(T) on a cluster": 0.36, "HSE06-D3(BJ)": 0.38, "rev-vdW-DF2": 0.32, "RPBE": 0.46, "ωB97M-V": 0.32}, {"member": "α-quartz SiO₂(0001) with 9.7 geminal silanols per nm²", "note": "Only a part of the step has a saddle."}, {"member": "α-quartz SiO₂(10-10) with 7.6 vicinal silanols per nm²", "r²SCAN+rVV10": 0.11, "CCSD(T) on a cluster": 0.16, "HSE06-D3(BJ)": 0.11, "rev-vdW-DF2": 0.15, "RPBE": 0.28, "ωB97M-V": 0.17}, {"member": "β-Si₃N₄(0001) with 6.0 NH₂ and 6.0 NH per nm²", "r²SCAN+rVV10": 1.37, "CCSD(T) on a cluster": 1.53, "HSE06-D3(BJ)": 1.35, "rev-vdW-DF2": 1.34, "RPBE": 1.68, "ωB97M-V": 1.54}, {"member": "θ-TaN(0001), with a full layer of NH in the places of the next N", "note": "No path was found."}], "agreement": {"margin": 0.03, "all methods but CCSD(T) on a cluster and RPBE": {"on_each_member's_sign": {"agree": 29, "disagree": 0}, "on_each_pair's_order": {"agree": 342, "disagree": 23, "too_close_to_tell": 41}}, "all methods": {"on_each_member's_sign": {"agree": 29, "disagree": 0}, "on_each_pair's_order": {"agree": 293, "disagree": 77, "too_close_to_tell": 36}}, "rev-vdW-DF2 against r²SCAN+rVV10": {"on_each_member's_sign": {"agree": 29, "disagree": 0}, "on_each_pair's_order": {"agree": 361, "disagree": 8, "too_close_to_tell": 37}, "mean_difference": -0.0238, "mean_absolute_difference_as_percent_of_the_mean_size": 9.4, "mean_absolute_difference_in_changes_between_members_as_percent_of_their_mean_size": 16.5}, "HSE06-D3(BJ) against r²SCAN+rVV10": {"on_each_member's_sign": {"agree": 27, "disagree": 0}, "on_each_pair's_order": {"agree": 319, "disagree": 2, "too_close_to_tell": 30}, "mean_difference": 0.00037, "mean_absolute_difference_as_percent_of_the_mean_size": 7.3, "mean_absolute_difference_in_changes_between_members_as_percent_of_their_mean_size": 16.0}, "ωB97M-V against r²SCAN+rVV10": {"on_each_member's_sign": {"agree": 25, "disagree": 0}, "on_each_pair's_order": {"agree": 271, "disagree": 9, "too_close_to_tell": 20}, "mean_difference": 0.11, "mean_absolute_difference_as_percent_of_the_mean_size": 20.0, "mean_absolute_difference_in_changes_between_members_as_percent_of_their_mean_size": 23.4}, "RPBE against r²SCAN+rVV10": {"on_each_member's_sign": {"agree": 29, "disagree": 0}, "on_each_pair's_order": {"agree": 308, "disagree": 66, "too_close_to_tell": 32}, "mean_difference": 0.245, "mean_absolute_difference_as_percent_of_the_mean_size": 46.6, "mean_absolute_difference_in_changes_between_members_as_percent_of_their_mean_size": 70.5}, "CCSD(T) on a cluster against r²SCAN+rVV10": {"on_each_member's_sign": {"agree": 10, "disagree": 0}, "on_each_pair's_order": {"agree": 43, "disagree": 1, "too_close_to_tell": 1}, "mean_difference": 0.09, "mean_absolute_difference_as_percent_of_the_mean_size": 15.6, "mean_absolute_difference_in_changes_between_members_as_percent_of_their_mean_size": 16.3}}}, {"quantity": "the largest rise on the whole way from the reactants to the products, any desorption included, in eV", "methods_and_checks": [{"for": ["4H-SiC(0001), with one OH on each top Si atom", "Ge(100)-(2×1), with one OH and one H on each dimer, and every OH on the same side of the row", "Ge(100)-(2×1), with one SH and one H on each dimer, and every SH on the same side of the row", "Si₀.₅Ge₀.₅(100), with OH on each dimer's Si and H on its Ge, on alternate sides of the row", "amorphous SiO₂ with 4.1 OH per nm²", "α-cristobalite SiO₂(101) with 4.9 single silanols per nm²", "α-quartz SiO₂(0001) with 9.7 geminal silanols per nm²", "α-quartz SiO₂(10-10) with 7.6 vicinal silanols per nm²", "β-Si₃N₄(0001) with 6.0 NH₂ and 6.0 NH per nm²"], "about": "Plane-wave PAW DFT on slabs in the DFT code, with no zero-point terms. A learned potential proposed the structures, r²SCAN+rVV10 converged them, and any other method is a single point on those. This sort of step missed our check against measurements. Against 4 measured apparent activation energies, of silanes with silica's OH and of water with Al–CH₃, with zero-point terms added, r²SCAN+rVV10 was off by 0.27 eV on average (31% of their mean size), and too low in 2. On the same structures the error was 0.26 eV (30%) in HSE06-D3(BJ), 0.28 eV (33%) in rev-vdW-DF2, 0.48 eV (56%) in RPBE. Of 5 differences over 0.3 eV between those cases, r²SCAN+rVV10 had the right sign in 3, and was off by 0.45 eV (55%) on average. One reference was measured in supercritical CO₂, and one is our slope through two measured rates. No barrier of a metal precursor, or on a nitride, was checked. As a rough test of energies, one molecule's ligand exchanges in r²SCAN+rVV10 released this share of a whole cycle's measured heat, which includes the film's condensation: 72% for Al₂O₃. RPBE has no dispersion term, so can put a state that dispersion binds, as it does a large adsorbed molecule, far too high. The methods' agreement is therefore also counted without it. A value “on a cluster” is a hybrid's on the slab, corrected to the named method on a cluster that is cut from it, and so isn't independent of that hybrid's."}, {"for": ["AlN(10-10), with one NH₂ on each top Al and one H on each top N", "AlN(10-10), with one OH on each top Al and one H on each top N", "GaAs(110), with one OH on each top Ga and one H on each top As", "GaN(0001), with OH on three in four of the top Ga atoms and H₂O on the rest", "TiN(111), with a full layer of NH in the places of the next N", "TiN(111), with a full layer of O in the places of the next N, and H on one O in three", "amorphous Al₂O₃ with 7.2 OH per nm²", "amorphous InGaZnO₄ with 6.9 OH per nm²", "chlorinated α-Al₂O₃(0001), with 5.1 terminal Cl and 5.1 bridging OH per nm²", "hydroxylated anatase TiO₂(001), with 4.7 terminal OH per nm²", "hydroxylated bixbyite In₂O₃(111), with 3.4 bridging OH per nm²", "hydroxylated bixbyite Y₂O₃(111), with 3.1 bridging OH per nm²", "hydroxylated hexagonal La₂O₃(0001), with 10.0 OH per nm²", "hydroxylated monoclinic HfO₂(-111), with 2.3 terminal OH and 2.3 bridging OH per nm²", "hydroxylated monoclinic HfO₂(-111), with 2.3 terminal OH, 2.3 bridging OH and 2.3 H₂O per nm²", "hydroxylated monoclinic ZrO₂(-111), with 2.3 terminal OH, 2.3 bridging OH and 2.3 H₂O per nm²", "hydroxylated rutile SnO₂(110), with 4.7 terminal OH and 4.7 bridging OH per nm²", "hydroxylated wurtzite ZnO(0001), with 5.6 bridging OH per nm²", "hydroxylated wurtzite ZnO(10-10), with 3.0 terminal OH, 3.0 bridging OH and 3.0 H₂O per nm²", "hydroxylated α-Al₂O₃(0001), with 15.3 bridging OH per nm²", "hydroxylated α-Al₂O₃(0001), with 5.1 terminal OH and 5.1 bridging OH per nm²", "zinc-blende ZnS(110), with one H₂S for each top Zn, a third of them split into SH and H", "θ-TaN(0001), with a full layer of NH in the places of the next N"], "about": "Plane-wave PAW DFT on slabs in the DFT code, with no zero-point terms. A learned potential proposed the structures, r²SCAN+rVV10 converged them, and any other method is a single point on those. This sort of step missed our check against measurements. Against 4 measured apparent activation energies, of silanes with silica's OH and of water with Al–CH₃, with zero-point terms added, r²SCAN+rVV10 was off by 0.27 eV on average (31% of their mean size), and too low in 2. On the same structures the error was 0.26 eV (30%) in HSE06-D3(BJ), 0.28 eV (33%) in rev-vdW-DF2, 0.48 eV (56%) in RPBE. Of 5 differences over 0.3 eV between those cases, r²SCAN+rVV10 had the right sign in 3, and was off by 0.45 eV (55%) on average. One reference was measured in supercritical CO₂, and one is our slope through two measured rates. No barrier of a metal precursor, or on a nitride, was checked. As a rough test of energies, one molecule's ligand exchanges in r²SCAN+rVV10 released this share of a whole cycle's measured heat, which includes the film's condensation: 72% for Al₂O₃. RPBE has no dispersion term, so can put a state that dispersion binds, as it does a large adsorbed molecule, far too high. The methods' agreement is therefore also counted without it."}, {"for": ["Ge(100)-(2×1), with one H on each dimer atom", "Ge(111), with one H on each top Ge atom", "Si₀.₅Ge₀.₅(100)-(2×1), with one H on each dimer atom"], "about": "Plane-wave PAW DFT on slabs in the DFT code, with no zero-point terms. A learned potential proposed the structures, r²SCAN+rVV10 converged them, and any other method is a single point on those. This sort of step hasn't been checked against measurements. Where 17 of our saddles' energies from the gas were set against experiments, mostly for small molecules on silicon and metals, r²SCAN+rVV10 was off by 0.38 eV on average (70% of their mean size), and too low in 16. On the same structures the error was 0.30 eV (55%) in rev-vdW-DF2, 0.28 eV (51%) in RPBE. RPBE has no dispersion term, so can put a state that dispersion binds, as it does a large adsorbed molecule, far too high. The methods' agreement is therefore also counted without it."}, {"for": ["Si(100)-(2×1), with one H on each dimer atom", "Si(110), with one H on each top Si atom"], "about": "Plane-wave PAW DFT on slabs in the DFT code, with no zero-point terms. A learned potential proposed the structures, r²SCAN+rVV10 converged them, and any other method is a single point on those. This sort of step hasn't been checked against measurements. Where 17 of our saddles' energies from the gas were set against experiments, mostly for small molecules on silicon and metals, r²SCAN+rVV10 was off by 0.38 eV on average (70% of their mean size), and too low in 16. On the same structures the error was 0.30 eV (55%) in rev-vdW-DF2, 0.28 eV (51%) in RPBE. RPBE has no dispersion term, so can put a state that dispersion binds, as it does a large adsorbed molecule, far too high. The methods' agreement is therefore also counted without it. A value “on a cluster” is a hybrid's on the slab, corrected to the named method on a cluster that is cut from it, and so isn't independent of that hybrid's."}], "members": [{"member": "4H-SiC(0001), with one OH on each top Si atom", "note": "Its own record lists a doubt.", "r²SCAN+rVV10": 0.62, "CCSD(T) on a cluster": 0.68, "HSE06-D3(BJ)": 0.68, "rev-vdW-DF2": 0.59, "RPBE": 1.57, "ωB97M-V": 0.69}, {"member": "AlN(10-10), with one NH₂ on each top Al and one H on each top N", "note": "Its own record lists a doubt.", "r²SCAN+rVV10": 0.82, "HSE06-D3(BJ)": 0.78, "rev-vdW-DF2": 0.88, "RPBE": 1.9, "ωB97M-V": 1.02}, {"member": "AlN(10-10), with one OH on each top Al and one H on each top N", "note": "Its own record lists a doubt.", "r²SCAN+rVV10": 0.65, "HSE06-D3(BJ)": 0.66, "rev-vdW-DF2": 0.68, "RPBE": 1.19, "ωB97M-V": 0.69}, {"member": "GaAs(110), with one OH on each top Ga and one H on each top As", "r²SCAN+rVV10": 0.7, "HSE06-D3(BJ)": 0.71, "rev-vdW-DF2": 0.65, "RPBE": 1.17, "ωB97M-V": 0.82}, {"member": "GaN(0001), with OH on three in four of the top Ga atoms and H₂O on the rest", "note": "Its own record lists a doubt.", "r²SCAN+rVV10": 0.46, "HSE06-D3(BJ)": 0.44, "rev-vdW-DF2": 0.36, "RPBE": 1.34, "ωB97M-V": 0.51}, {"member": "Ge(100)-(2×1), with one H on each dimer atom", "r²SCAN+rVV10": 0.56, "HSE06-D3(BJ)": 0.52, "rev-vdW-DF2": 0.46, "RPBE": 1.07, "ωB97M-V": 0.73}, {"member": "Ge(100)-(2×1), with one OH and one H on each dimer, and every OH on the same side of the row", "note": "Its own record lists a doubt.", "r²SCAN+rVV10": 0.5, "CCSD(T) on a cluster": 0.59, "HSE06-D3(BJ)": 0.53, "rev-vdW-DF2": 0.43, "RPBE": 0.99, "ωB97M-V": 0.6}, {"member": "Ge(100)-(2×1), with one SH and one H on each dimer, and every SH on the same side of the row", "r²SCAN+rVV10": 0.44, "CCSD(T) on a cluster": 0.5, "HSE06-D3(BJ)": 0.5, "rev-vdW-DF2": 0.39, "RPBE": 1.03, "ωB97M-V": 0.53}, {"member": "Ge(111), with one H on each top Ge atom", "note": "Its own record lists a doubt.", "r²SCAN+rVV10": 0.67, "HSE06-D3(BJ)": 0.66, "rev-vdW-DF2": 0.61, "RPBE": 1.28, "ωB97M-V": 0.86}, {"member": "Si(100)-(2×1), with one H on each dimer atom", "r²SCAN+rVV10": 0.97, "CCSD(T) on a cluster": 1.1, "HSE06-D3(BJ)": 0.88, "rev-vdW-DF2": 0.95, "RPBE": 1.52, "ωB97M-V": 1.13}, {"member": "Si(110), with one H on each top Si atom", "r²SCAN+rVV10": 1.08, "CCSD(T) on a cluster": 1.24, "HSE06-D3(BJ)": 0.99, "rev-vdW-DF2": 1.06, "RPBE": 1.7, "ωB97M-V": 1.25}, {"member": "Si₀.₅Ge₀.₅(100), with OH on each dimer's Si and H on its Ge, on alternate sides of the row", "r²SCAN+rVV10": 0.4, "CCSD(T) on a cluster": 0.47, "HSE06-D3(BJ)": 0.4, "rev-vdW-DF2": 0.35, "RPBE": 0.68, "ωB97M-V": 0.45}, {"member": "Si₀.₅Ge₀.₅(100)-(2×1), with one H on each dimer atom", "note": "Its own record lists a doubt.", "r²SCAN+rVV10": 0.9, "HSE06-D3(BJ)": 0.78, "rev-vdW-DF2": 0.86, "RPBE": 1.46, "ωB97M-V": 1.05}, {"member": "TiN(111), with a full layer of NH in the places of the next N", "note": "Its own record lists a doubt.", "r²SCAN+rVV10": 1.54, "rev-vdW-DF2": 1.46, "RPBE": 2.64}, {"member": "TiN(111), with a full layer of O in the places of the next N, and H on one O in three", "r²SCAN+rVV10": 0.59, "rev-vdW-DF2": 0.52, "RPBE": 1.15}, {"member": "amorphous Al₂O₃ with 7.2 OH per nm²", "note": "It lies at whichever site of one amorphous patch its own search chose, so a difference from another member can be that of their sites.", "r²SCAN+rVV10": 0.4, "HSE06-D3(BJ)": 0.44, "rev-vdW-DF2": 0.37, "RPBE": 0.89, "ωB97M-V": 0.47}, {"member": "amorphous InGaZnO₄ with 6.9 OH per nm²", "note": "Its own record lists a doubt. It lies at whichever site of one amorphous patch its own search chose, so a difference from another member can be that of their sites.", "r²SCAN+rVV10": 0.54, "HSE06-D3(BJ)": 0.65, "rev-vdW-DF2": 0.44, "RPBE": 0.9, "ωB97M-V": 0.59}, {"member": "amorphous SiO₂ with 4.1 OH per nm²", "note": "It lies at whichever site of one amorphous patch its own search chose, so a difference from another member can be that of their sites.", "r²SCAN+rVV10": 0.51, "CCSD(T) on a cluster": 0.54, "HSE06-D3(BJ)": 0.59, "rev-vdW-DF2": 0.43, "RPBE": 0.58, "ωB97M-V": 0.59}, {"member": "chlorinated α-Al₂O₃(0001), with 5.1 terminal Cl and 5.1 bridging OH per nm²", "note": "No path was found."}, {"member": "hydroxylated anatase TiO₂(001), with 4.7 terminal OH per nm²", "note": "Only a later part of the step has a saddle."}, {"member": "hydroxylated bixbyite In₂O₃(111), with 3.4 bridging OH per nm²", "note": "Its value was withheld."}, {"member": "hydroxylated bixbyite Y₂O₃(111), with 3.1 bridging OH per nm²", "note": "Its own record lists a doubt. Its largest rise ends at a product far above its lowest.", "r²SCAN+rVV10": 1.27, "HSE06-D3(BJ)": 1.41, "rev-vdW-DF2": 1.11, "RPBE": 1.1, "ωB97M-V": 1.38}, {"member": "hydroxylated hexagonal La₂O₃(0001), with 10.0 OH per nm²", "note": "Its own record lists a doubt.", "r²SCAN+rVV10": 0.41, "HSE06-D3(BJ)": 0.53, "rev-vdW-DF2": 0.32, "RPBE": 0.93, "ωB97M-V": 0.52}, {"member": "hydroxylated monoclinic HfO₂(-111), with 2.3 terminal OH and 2.3 bridging OH per nm²", "note": "No path was found."}, {"member": "hydroxylated monoclinic HfO₂(-111), with 2.3 terminal OH, 2.3 bridging OH and 2.3 H₂O per nm²", "note": "Its own record lists a doubt. Its largest rise ends at a product far above its lowest.", "r²SCAN+rVV10": 0.94, "HSE06-D3(BJ)": 1.05, "rev-vdW-DF2": 0.87, "RPBE": 1.73, "ωB97M-V": 1.01}, {"member": "hydroxylated monoclinic ZrO₂(-111), with 2.3 terminal OH, 2.3 bridging OH and 2.3 H₂O per nm²", "note": "Its own record lists a doubt. Its largest rise ends at a product far above its lowest.", "r²SCAN+rVV10": 0.96, "HSE06-D3(BJ)": 1.04, "rev-vdW-DF2": 0.9, "RPBE": 1.09, "ωB97M-V": 0.99}, {"member": "hydroxylated rutile SnO₂(110), with 4.7 terminal OH and 4.7 bridging OH per nm²", "note": "Its own record lists a doubt.", "r²SCAN+rVV10": 0.17, "HSE06-D3(BJ)": 0.22, "rev-vdW-DF2": 0.14, "RPBE": 0.77}, {"member": "hydroxylated wurtzite ZnO(0001), with 5.6 bridging OH per nm²", "note": "Its own record lists a doubt. Its largest rise ends at a product far above its lowest.", "r²SCAN+rVV10": 1.35, "HSE06-D3(BJ)": 1.44, "rev-vdW-DF2": 1.05, "RPBE": 0.48}, {"member": "hydroxylated wurtzite ZnO(10-10), with 3.0 terminal OH, 3.0 bridging OH and 3.0 H₂O per nm²", "note": "Only a later part of the step has a saddle."}, {"member": "hydroxylated α-Al₂O₃(0001), with 15.3 bridging OH per nm²", "r²SCAN+rVV10": 0.98, "HSE06-D3(BJ)": 0.98, "rev-vdW-DF2": 0.94, "RPBE": 1.82, "ωB97M-V": 1.17}, {"member": "hydroxylated α-Al₂O₃(0001), with 5.1 terminal OH and 5.1 bridging OH per nm²", "r²SCAN+rVV10": 0.77, "HSE06-D3(BJ)": 0.77, "rev-vdW-DF2": 0.73, "RPBE": 1.13, "ωB97M-V": 0.89}, {"member": "zinc-blende ZnS(110), with one H₂S for each top Zn, a third of them split into SH and H", "note": "Its value was withheld."}, {"member": "α-cristobalite SiO₂(101) with 4.9 single silanols per nm²", "r²SCAN+rVV10": 0.45, "CCSD(T) on a cluster": 0.46, "HSE06-D3(BJ)": 0.44, "rev-vdW-DF2": 0.34, "RPBE": 0.74, "ωB97M-V": 0.5}, {"member": "α-quartz SiO₂(0001) with 9.7 geminal silanols per nm²", "r²SCAN+rVV10": 0.37, "CCSD(T) on a cluster": 0.38, "HSE06-D3(BJ)": 0.31, "rev-vdW-DF2": 0.23, "RPBE": 0.79, "ωB97M-V": 0.42}, {"member": "α-quartz SiO₂(10-10) with 7.6 vicinal silanols per nm²", "r²SCAN+rVV10": 0.35, "CCSD(T) on a cluster": 0.38, "HSE06-D3(BJ)": 0.36, "rev-vdW-DF2": 0.29, "RPBE": 0.74, "ωB97M-V": 0.39}, {"member": "β-Si₃N₄(0001) with 6.0 NH₂ and 6.0 NH per nm²", "r²SCAN+rVV10": 1.37, "CCSD(T) on a cluster": 1.53, "HSE06-D3(BJ)": 1.35, "rev-vdW-DF2": 1.34, "RPBE": 2.08, "ωB97M-V": 1.54}, {"member": "θ-TaN(0001), with a full layer of NH in the places of the next N", "note": "No path was found."}], "agreement": {"margin": 0.03, "all methods but CCSD(T) on a cluster and RPBE": {"on_each_member's_sign": {"agree": 30, "disagree": 0}, "on_each_pair's_order": {"agree": 373, "disagree": 20, "too_close_to_tell": 42}}, "all methods": {"on_each_member's_sign": {"agree": 30, "disagree": 0}, "on_each_pair's_order": {"agree": 287, "disagree": 109, "too_close_to_tell": 39}}, "rev-vdW-DF2 against r²SCAN+rVV10": {"on_each_member's_sign": {"agree": 30, "disagree": 0}, "on_each_pair's_order": {"agree": 393, "disagree": 1, "too_close_to_tell": 41}, "mean_difference": -0.0663, "mean_absolute_difference_as_percent_of_the_mean_size": 10.0, "mean_absolute_difference_in_changes_between_members_as_percent_of_their_mean_size": 15.9}, "HSE06-D3(BJ) against r²SCAN+rVV10": {"on_each_member's_sign": {"agree": 28, "disagree": 0}, "on_each_pair's_order": {"agree": 332, "disagree": 7, "too_close_to_tell": 39}, "mean_difference": 0.0179, "mean_absolute_difference_as_percent_of_the_mean_size": 7.6, "mean_absolute_difference_in_changes_between_members_as_percent_of_their_mean_size": 21.2}, "ωB97M-V against r²SCAN+rVV10": {"on_each_member's_sign": {"agree": 26, "disagree": 0}, "on_each_pair's_order": {"agree": 292, "disagree": 4, "too_close_to_tell": 29}, "mean_difference": 0.104, "mean_absolute_difference_as_percent_of_the_mean_size": 14.9, "mean_absolute_difference_in_changes_between_members_as_percent_of_their_mean_size": 19.5}, "RPBE against r²SCAN+rVV10": {"on_each_member's_sign": {"agree": 30, "disagree": 0}, "on_each_pair's_order": {"agree": 310, "disagree": 87, "too_close_to_tell": 38}, "mean_difference": 0.491, "mean_absolute_difference_as_percent_of_the_mean_size": 77.3, "mean_absolute_difference_in_changes_between_members_as_percent_of_their_mean_size": 99.2}, "CCSD(T) on a cluster against r²SCAN+rVV10": {"on_each_member's_sign": {"agree": 11, "disagree": 0}, "on_each_pair's_order": {"agree": 49, "disagree": 0, "too_close_to_tell": 6}, "mean_difference": 0.0736, "mean_absolute_difference_as_percent_of_the_mean_size": 11.5, "mean_absolute_difference_in_changes_between_members_as_percent_of_their_mean_size": 17.7}}}, {"quantity": "the saddle's energy from the gas, in eV", "methods_and_checks": [{"for": ["4H-SiC(0001), with one OH on each top Si atom", "Ge(100)-(2×1), with one OH and one H on each dimer, and every OH on the same side of the row", "Ge(100)-(2×1), with one SH and one H on each dimer, and every SH on the same side of the row", "Si₀.₅Ge₀.₅(100), with OH on each dimer's Si and H on its Ge, on alternate sides of the row", "amorphous SiO₂ with 4.1 OH per nm²", "α-cristobalite SiO₂(101) with 4.9 single silanols per nm²", "α-quartz SiO₂(0001) with 9.7 geminal silanols per nm²", "α-quartz SiO₂(10-10) with 7.6 vicinal silanols per nm²", "β-Si₃N₄(0001) with 6.0 NH₂ and 6.0 NH per nm²"], "about": "Plane-wave PAW DFT on slabs in the DFT code, with no zero-point terms. A learned potential proposed the structures, r²SCAN+rVV10 converged them, and any other method is a single point on those. This sort of step missed our check against measurements. Against 4 measured apparent activation energies, of silanes with silica's OH and of water with Al–CH₃, with zero-point terms added, r²SCAN+rVV10 was off by 0.27 eV on average (31% of their mean size), and too low in 2. On the same structures the error was 0.26 eV (30%) in HSE06-D3(BJ), 0.28 eV (33%) in rev-vdW-DF2, 0.48 eV (56%) in RPBE. Of 5 differences over 0.3 eV between those cases, r²SCAN+rVV10 had the right sign in 3, and was off by 0.45 eV (55%) on average. One reference was measured in supercritical CO₂, and one is our slope through two measured rates. No barrier of a metal precursor, or on a nitride, was checked. As a rough test of energies, one molecule's ligand exchanges in r²SCAN+rVV10 released this share of a whole cycle's measured heat, which includes the film's condensation: 72% for Al₂O₃. RPBE has no dispersion term, so can put a state that dispersion binds, as it does a large adsorbed molecule, far too high. The methods' agreement is therefore also counted without it. A value “on a cluster” is a hybrid's on the slab, corrected to the named method on a cluster that is cut from it, and so isn't independent of that hybrid's."}, {"for": ["AlN(10-10), with one NH₂ on each top Al and one H on each top N", "AlN(10-10), with one OH on each top Al and one H on each top N", "GaAs(110), with one OH on each top Ga and one H on each top As", "GaN(0001), with OH on three in four of the top Ga atoms and H₂O on the rest", "TiN(111), with a full layer of NH in the places of the next N", "TiN(111), with a full layer of O in the places of the next N, and H on one O in three", "amorphous Al₂O₃ with 7.2 OH per nm²", "amorphous InGaZnO₄ with 6.9 OH per nm²", "chlorinated α-Al₂O₃(0001), with 5.1 terminal Cl and 5.1 bridging OH per nm²", "hydroxylated anatase TiO₂(001), with 4.7 terminal OH per nm²", "hydroxylated bixbyite In₂O₃(111), with 3.4 bridging OH per nm²", "hydroxylated bixbyite Y₂O₃(111), with 3.1 bridging OH per nm²", "hydroxylated hexagonal La₂O₃(0001), with 10.0 OH per nm²", "hydroxylated monoclinic HfO₂(-111), with 2.3 terminal OH and 2.3 bridging OH per nm²", "hydroxylated monoclinic HfO₂(-111), with 2.3 terminal OH, 2.3 bridging OH and 2.3 H₂O per nm²", "hydroxylated monoclinic ZrO₂(-111), with 2.3 terminal OH, 2.3 bridging OH and 2.3 H₂O per nm²", "hydroxylated rutile SnO₂(110), with 4.7 terminal OH and 4.7 bridging OH per nm²", "hydroxylated wurtzite ZnO(0001), with 5.6 bridging OH per nm²", "hydroxylated wurtzite ZnO(10-10), with 3.0 terminal OH, 3.0 bridging OH and 3.0 H₂O per nm²", "hydroxylated α-Al₂O₃(0001), with 15.3 bridging OH per nm²", "hydroxylated α-Al₂O₃(0001), with 5.1 terminal OH and 5.1 bridging OH per nm²", "zinc-blende ZnS(110), with one H₂S for each top Zn, a third of them split into SH and H", "θ-TaN(0001), with a full layer of NH in the places of the next N"], "about": "Plane-wave PAW DFT on slabs in the DFT code, with no zero-point terms. A learned potential proposed the structures, r²SCAN+rVV10 converged them, and any other method is a single point on those. This sort of step missed our check against measurements. Against 4 measured apparent activation energies, of silanes with silica's OH and of water with Al–CH₃, with zero-point terms added, r²SCAN+rVV10 was off by 0.27 eV on average (31% of their mean size), and too low in 2. On the same structures the error was 0.26 eV (30%) in HSE06-D3(BJ), 0.28 eV (33%) in rev-vdW-DF2, 0.48 eV (56%) in RPBE. Of 5 differences over 0.3 eV between those cases, r²SCAN+rVV10 had the right sign in 3, and was off by 0.45 eV (55%) on average. One reference was measured in supercritical CO₂, and one is our slope through two measured rates. No barrier of a metal precursor, or on a nitride, was checked. As a rough test of energies, one molecule's ligand exchanges in r²SCAN+rVV10 released this share of a whole cycle's measured heat, which includes the film's condensation: 72% for Al₂O₃. RPBE has no dispersion term, so can put a state that dispersion binds, as it does a large adsorbed molecule, far too high. The methods' agreement is therefore also counted without it."}, {"for": ["Ge(100)-(2×1), with one H on each dimer atom", "Ge(111), with one H on each top Ge atom", "Si₀.₅Ge₀.₅(100)-(2×1), with one H on each dimer atom"], "about": "Plane-wave PAW DFT on slabs in the DFT code, with no zero-point terms. A learned potential proposed the structures, r²SCAN+rVV10 converged them, and any other method is a single point on those. This sort of step hasn't been checked against measurements. Where 17 of our saddles' energies from the gas were set against experiments, mostly for small molecules on silicon and metals, r²SCAN+rVV10 was off by 0.38 eV on average (70% of their mean size), and too low in 16. On the same structures the error was 0.30 eV (55%) in rev-vdW-DF2, 0.28 eV (51%) in RPBE. RPBE has no dispersion term, so can put a state that dispersion binds, as it does a large adsorbed molecule, far too high. The methods' agreement is therefore also counted without it."}, {"for": ["Si(100)-(2×1), with one H on each dimer atom", "Si(110), with one H on each top Si atom"], "about": "Plane-wave PAW DFT on slabs in the DFT code, with no zero-point terms. A learned potential proposed the structures, r²SCAN+rVV10 converged them, and any other method is a single point on those. This sort of step hasn't been checked against measurements. Where 17 of our saddles' energies from the gas were set against experiments, mostly for small molecules on silicon and metals, r²SCAN+rVV10 was off by 0.38 eV on average (70% of their mean size), and too low in 16. On the same structures the error was 0.30 eV (55%) in rev-vdW-DF2, 0.28 eV (51%) in RPBE. RPBE has no dispersion term, so can put a state that dispersion binds, as it does a large adsorbed molecule, far too high. The methods' agreement is therefore also counted without it. A value “on a cluster” is a hybrid's on the slab, corrected to the named method on a cluster that is cut from it, and so isn't independent of that hybrid's."}], "members": [{"member": "4H-SiC(0001), with one OH on each top Si atom", "note": "Its own record lists a doubt.", "r²SCAN+rVV10": 0.1, "CCSD(T) on a cluster": 0.1, "HSE06-D3(BJ)": 0.13, "rev-vdW-DF2": 0.15, "RPBE": 1.57, "ωB97M-V": 0.1}, {"member": "AlN(10-10), with one NH₂ on each top Al and one H on each top N", "note": "Its own record lists a doubt.", "r²SCAN+rVV10": 0.27, "HSE06-D3(BJ)": 0.19, "rev-vdW-DF2": 0.41, "RPBE": 1.9, "ωB97M-V": 0.41}, {"member": "AlN(10-10), with one OH on each top Al and one H on each top N", "note": "Its own record lists a doubt. Its saddle is very loose, or another motion's.", "r²SCAN+rVV10": -0.03, "HSE06-D3(BJ)": -0.1, "rev-vdW-DF2": 0.11, "RPBE": 1.19, "ωB97M-V": -0.05}, {"member": "GaAs(110), with one OH on each top Ga and one H on each top As", "r²SCAN+rVV10": 0.04, "HSE06-D3(BJ)": 0.0, "rev-vdW-DF2": 0.06, "RPBE": 1.17, "ωB97M-V": 0.12}, {"member": "GaN(0001), with OH on three in four of the top Ga atoms and H₂O on the rest", "note": "Its own record lists a doubt.", "r²SCAN+rVV10": -0.33, "HSE06-D3(BJ)": -0.32, "rev-vdW-DF2": -0.15, "RPBE": 1.34, "ωB97M-V": -0.32}, {"member": "Ge(100)-(2×1), with one H on each dimer atom", "r²SCAN+rVV10": 0.1, "HSE06-D3(BJ)": -0.08, "rev-vdW-DF2": 0.04, "RPBE": 1.07, "ωB97M-V": 0.17}, {"member": "Ge(100)-(2×1), with one OH and one H on each dimer, and every OH on the same side of the row", "note": "Its own record lists a doubt.", "r²SCAN+rVV10": -0.26, "CCSD(T) on a cluster": -0.2, "HSE06-D3(BJ)": -0.23, "rev-vdW-DF2": -0.26, "RPBE": 0.99, "ωB97M-V": -0.18}, {"member": "Ge(100)-(2×1), with one SH and one H on each dimer, and every SH on the same side of the row", "r²SCAN+rVV10": -0.23, "CCSD(T) on a cluster": -0.18, "HSE06-D3(BJ)": -0.28, "rev-vdW-DF2": -0.19, "RPBE": 1.03, "ωB97M-V": -0.13}, {"member": "Ge(111), with one H on each top Ge atom", "note": "Its own record lists a doubt.", "r²SCAN+rVV10": 0.25, "HSE06-D3(BJ)": 0.08, "rev-vdW-DF2": 0.21, "RPBE": 1.28, "ωB97M-V": 0.31}, {"member": "Si(100)-(2×1), with one H on each dimer atom", "r²SCAN+rVV10": 0.54, "CCSD(T) on a cluster": 0.58, "HSE06-D3(BJ)": 0.32, "rev-vdW-DF2": 0.5, "RPBE": 1.52, "ωB97M-V": 0.58}, {"member": "Si(110), with one H on each top Si atom", "r²SCAN+rVV10": 0.64, "CCSD(T) on a cluster": 0.71, "HSE06-D3(BJ)": 0.44, "rev-vdW-DF2": 0.62, "RPBE": 1.7, "ωB97M-V": 0.69}, {"member": "Si₀.₅Ge₀.₅(100), with OH on each dimer's Si and H on its Ge, on alternate sides of the row", "r²SCAN+rVV10": -0.33, "CCSD(T) on a cluster": -0.28, "HSE06-D3(BJ)": -0.37, "rev-vdW-DF2": -0.33, "RPBE": 0.68, "ωB97M-V": -0.31}, {"member": "Si₀.₅Ge₀.₅(100)-(2×1), with one H on each dimer atom", "note": "Its own record lists a doubt.", "r²SCAN+rVV10": 0.45, "HSE06-D3(BJ)": 0.18, "rev-vdW-DF2": 0.41, "RPBE": 1.46, "ωB97M-V": 0.47}, {"member": "TiN(111), with a full layer of NH in the places of the next N", "note": "Its own record lists a doubt.", "r²SCAN+rVV10": 0.99, "rev-vdW-DF2": 1.0, "RPBE": 2.64}, {"member": "TiN(111), with a full layer of O in the places of the next N, and H on one O in three", "r²SCAN+rVV10": -0.59, "rev-vdW-DF2": -0.43, "RPBE": 1.15}, {"member": "amorphous Al₂O₃ with 7.2 OH per nm²", "note": "It lies at whichever site of one amorphous patch its own search chose, so a difference from another member can be that of their sites.", "r²SCAN+rVV10": -0.51, "HSE06-D3(BJ)": -0.54, "rev-vdW-DF2": -0.45, "RPBE": 0.89, "ωB97M-V": -0.59}, {"member": "amorphous InGaZnO₄ with 6.9 OH per nm²", "note": "Its own record lists a doubt. It lies at whichever site of one amorphous patch its own search chose, so a difference from another member can be that of their sites.", "r²SCAN+rVV10": -0.42, "HSE06-D3(BJ)": -0.34, "rev-vdW-DF2": -0.34, "RPBE": 0.9, "ωB97M-V": -0.37}, {"member": "amorphous SiO₂ with 4.1 OH per nm²", "note": "It lies at whichever site of one amorphous patch its own search chose, so a difference from another member can be that of their sites.", "r²SCAN+rVV10": -0.89, "CCSD(T) on a cluster": -0.89, "HSE06-D3(BJ)": -0.94, "rev-vdW-DF2": -0.85, "RPBE": 0.58, "ωB97M-V": -0.92}, {"member": "chlorinated α-Al₂O₃(0001), with 5.1 terminal Cl and 5.1 bridging OH per nm²", "note": "No path was found."}, {"member": "hydroxylated anatase TiO₂(001), with 4.7 terminal OH per nm²", "note": "Only a later part of the step has a saddle."}, {"member": "hydroxylated bixbyite In₂O₃(111), with 3.4 bridging OH per nm²", "note": "Its value was withheld."}, {"member": "hydroxylated bixbyite Y₂O₃(111), with 3.1 bridging OH per nm²", "note": "Its own record lists a doubt. Its largest rise ends at a product far above its lowest.", "r²SCAN+rVV10": -0.42, "HSE06-D3(BJ)": -0.71, "rev-vdW-DF2": -0.18, "RPBE": 1.1, "ωB97M-V": -0.26}, {"member": "hydroxylated hexagonal La₂O₃(0001), with 10.0 OH per nm²", "note": "Its own record lists a doubt.", "r²SCAN+rVV10": -0.68, "HSE06-D3(BJ)": -0.84, "rev-vdW-DF2": -0.45, "RPBE": 0.93, "ωB97M-V": -0.48}, {"member": "hydroxylated monoclinic HfO₂(-111), with 2.3 terminal OH and 2.3 bridging OH per nm²", "note": "No path was found."}, {"member": "hydroxylated monoclinic HfO₂(-111), with 2.3 terminal OH, 2.3 bridging OH and 2.3 H₂O per nm²", "note": "Its own record lists a doubt. Its largest rise ends at a product far above its lowest.", "r²SCAN+rVV10": -0.53, "HSE06-D3(BJ)": -0.68, "rev-vdW-DF2": -0.17, "RPBE": 1.73, "ωB97M-V": -0.35}, {"member": "hydroxylated monoclinic ZrO₂(-111), with 2.3 terminal OH, 2.3 bridging OH and 2.3 H₂O per nm²", "note": "Its own record lists a doubt. Its largest rise ends at a product far above its lowest.", "r²SCAN+rVV10": -1.01, "HSE06-D3(BJ)": -1.29, "rev-vdW-DF2": -0.72, "RPBE": 1.09, "ωB97M-V": -0.85}, {"member": "hydroxylated rutile SnO₂(110), with 4.7 terminal OH and 4.7 bridging OH per nm²", "note": "Its own record lists a doubt.", "r²SCAN+rVV10": -0.46, "HSE06-D3(BJ)": -0.45, "rev-vdW-DF2": -0.4, "RPBE": 0.75}, {"member": "hydroxylated wurtzite ZnO(0001), with 5.6 bridging OH per nm²", "note": "Its own record lists a doubt. Its largest rise ends at a product far above its lowest.", "r²SCAN+rVV10": -1.15, "HSE06-D3(BJ)": -1.26, "rev-vdW-DF2": -1.04, "RPBE": 0.44}, {"member": "hydroxylated wurtzite ZnO(10-10), with 3.0 terminal OH, 3.0 bridging OH and 3.0 H₂O per nm²", "note": "Only a later part of the step has a saddle."}, {"member": "hydroxylated α-Al₂O₃(0001), with 15.3 bridging OH per nm²", "r²SCAN+rVV10": 0.32, "HSE06-D3(BJ)": 0.22, "rev-vdW-DF2": 0.37, "RPBE": 1.82, "ωB97M-V": 0.44}, {"member": "hydroxylated α-Al₂O₃(0001), with 5.1 terminal OH and 5.1 bridging OH per nm²", "r²SCAN+rVV10": 0.02, "HSE06-D3(BJ)": -0.02, "rev-vdW-DF2": 0.11, "RPBE": 1.13, "ωB97M-V": 0.13}, {"member": "zinc-blende ZnS(110), with one H₂S for each top Zn, a third of them split into SH and H", "note": "Its value was withheld."}, {"member": "α-cristobalite SiO₂(101) with 4.9 single silanols per nm²", "r²SCAN+rVV10": -0.47, "CCSD(T) on a cluster": -0.46, "HSE06-D3(BJ)": -0.47, "rev-vdW-DF2": -0.43, "RPBE": 0.74, "ωB97M-V": -0.5}, {"member": "α-quartz SiO₂(0001) with 9.7 geminal silanols per nm²", "note": "Only a part of the step has a saddle."}, {"member": "α-quartz SiO₂(10-10) with 7.6 vicinal silanols per nm²", "r²SCAN+rVV10": -0.67, "CCSD(T) on a cluster": -0.59, "HSE06-D3(BJ)": -0.62, "rev-vdW-DF2": -0.51, "RPBE": 0.74, "ωB97M-V": -0.59}, {"member": "β-Si₃N₄(0001) with 6.0 NH₂ and 6.0 NH per nm²", "r²SCAN+rVV10": 0.84, "CCSD(T) on a cluster": 0.93, "HSE06-D3(BJ)": 0.75, "rev-vdW-DF2": 0.88, "RPBE": 2.08, "ωB97M-V": 0.93}, {"member": "θ-TaN(0001), with a full layer of NH in the places of the next N", "note": "No path was found."}], "agreement": {"margin": 0.03, "all methods but CCSD(T) on a cluster and RPBE": {"on_each_member's_sign": {"agree": 25, "disagree": 2, "too_close_to_tell": 2}, "on_each_pair's_order": {"agree": 355, "disagree": 29, "too_close_to_tell": 22}}, "all methods": {"on_each_member's_sign": {"agree": 9, "disagree": 18, "too_close_to_tell": 2}, "on_each_pair's_order": {"agree": 303, "disagree": 83, "too_close_to_tell": 20}}, "rev-vdW-DF2 against r²SCAN+rVV10": {"on_each_member's_sign": {"agree": 27, "disagree": 0, "too_close_to_tell": 2}, "on_each_pair's_order": {"agree": 367, "disagree": 14, "too_close_to_tell": 25}, "mean_difference": 0.0824, "mean_absolute_difference_as_percent_of_the_mean_size": 20.6, "mean_absolute_difference_in_changes_between_members_as_percent_of_their_mean_size": 18.6}, "HSE06-D3(BJ) against r²SCAN+rVV10": {"on_each_member's_sign": {"agree": 23, "disagree": 1, "too_close_to_tell": 3}, "on_each_pair's_order": {"agree": 326, "disagree": 9, "too_close_to_tell": 16}, "mean_difference": -0.0893, "mean_absolute_difference_as_percent_of_the_mean_size": 23.7, "mean_absolute_difference_in_changes_between_members_as_percent_of_their_mean_size": 20.4}, "ωB97M-V against r²SCAN+rVV10": {"on_each_member's_sign": {"agree": 23, "disagree": 0, "too_close_to_tell": 2}, "on_each_pair's_order": {"agree": 279, "disagree": 5, "too_close_to_tell": 16}, "mean_difference": 0.0664, "mean_absolute_difference_as_percent_of_the_mean_size": 19.1, "mean_absolute_difference_in_changes_between_members_as_percent_of_their_mean_size": 14.6}, "RPBE against r²SCAN+rVV10": {"on_each_member's_sign": {"agree": 11, "disagree": 16, "too_close_to_tell": 2}, "on_each_pair's_order": {"agree": 315, "disagree": 70, "too_close_to_tell": 21}, "mean_difference": 1.38, "mean_absolute_difference_as_percent_of_the_mean_size": 295.6, "mean_absolute_difference_in_changes_between_members_as_percent_of_their_mean_size": 57.2}, "CCSD(T) on a cluster against r²SCAN+rVV10": {"on_each_member's_sign": {"agree": 10, "disagree": 0}, "on_each_pair's_order": {"agree": 44, "disagree": 0, "too_close_to_tell": 1}, "mean_difference": 0.045, "mean_absolute_difference_as_percent_of_the_mean_size": 9.1, "mean_absolute_difference_in_changes_between_members_as_percent_of_their_mean_size": 5.6}}}, {"quantity": "the adsorption energy, in eV", "methods_and_checks": [{"for": ["4H-SiC(0001), with one OH on each top Si atom", "Ge(100)-(2×1), with one OH and one H on each dimer, and every OH on the same side of the row", "Ge(100)-(2×1), with one SH and one H on each dimer, and every SH on the same side of the row", "Si₀.₅Ge₀.₅(100), with OH on each dimer's Si and H on its Ge, on alternate sides of the row", "amorphous SiO₂ with 4.1 OH per nm²", "α-cristobalite SiO₂(101) with 4.9 single silanols per nm²", "α-quartz SiO₂(0001) with 9.7 geminal silanols per nm²", "α-quartz SiO₂(10-10) with 7.6 vicinal silanols per nm²", "β-Si₃N₄(0001) with 6.0 NH₂ and 6.0 NH per nm²"], "about": "Plane-wave PAW DFT on slabs in the DFT code, with no zero-point terms. A learned potential proposed the structures, r²SCAN+rVV10 converged them, and any other method is a single point on those. This sort of step missed our check against measurements. Against 4 measured apparent activation energies, of silanes with silica's OH and of water with Al–CH₃, with zero-point terms added, r²SCAN+rVV10 was off by 0.27 eV on average (31% of their mean size), and too low in 2. On the same structures the error was 0.26 eV (30%) in HSE06-D3(BJ), 0.28 eV (33%) in rev-vdW-DF2, 0.48 eV (56%) in RPBE. Of 5 differences over 0.3 eV between those cases, r²SCAN+rVV10 had the right sign in 3, and was off by 0.45 eV (55%) on average. One reference was measured in supercritical CO₂, and one is our slope through two measured rates. No barrier of a metal precursor, or on a nitride, was checked. As a rough test of energies, one molecule's ligand exchanges in r²SCAN+rVV10 released this share of a whole cycle's measured heat, which includes the film's condensation: 72% for Al₂O₃. RPBE has no dispersion term, so can put a state that dispersion binds, as it does a large adsorbed molecule, far too high. The methods' agreement is therefore also counted without it. A value “on a cluster” is a hybrid's on the slab, corrected to the named method on a cluster that is cut from it, and so isn't independent of that hybrid's."}, {"for": ["AlN(10-10), with one NH₂ on each top Al and one H on each top N", "AlN(10-10), with one OH on each top Al and one H on each top N", "GaAs(110), with one OH on each top Ga and one H on each top As", "GaN(0001), with OH on three in four of the top Ga atoms and H₂O on the rest", "TiN(111), with a full layer of NH in the places of the next N", "TiN(111), with a full layer of O in the places of the next N, and H on one O in three", "amorphous Al₂O₃ with 7.2 OH per nm²", "amorphous InGaZnO₄ with 6.9 OH per nm²", "chlorinated α-Al₂O₃(0001), with 5.1 terminal Cl and 5.1 bridging OH per nm²", "hydroxylated anatase TiO₂(001), with 4.7 terminal OH per nm²", "hydroxylated bixbyite In₂O₃(111), with 3.4 bridging OH per nm²", "hydroxylated bixbyite Y₂O₃(111), with 3.1 bridging OH per nm²", "hydroxylated hexagonal La₂O₃(0001), with 10.0 OH per nm²", "hydroxylated monoclinic HfO₂(-111), with 2.3 terminal OH and 2.3 bridging OH per nm²", "hydroxylated monoclinic HfO₂(-111), with 2.3 terminal OH, 2.3 bridging OH and 2.3 H₂O per nm²", "hydroxylated monoclinic ZrO₂(-111), with 2.3 terminal OH, 2.3 bridging OH and 2.3 H₂O per nm²", "hydroxylated rutile SnO₂(110), with 4.7 terminal OH and 4.7 bridging OH per nm²", "hydroxylated wurtzite ZnO(0001), with 5.6 bridging OH per nm²", "hydroxylated wurtzite ZnO(10-10), with 3.0 terminal OH, 3.0 bridging OH and 3.0 H₂O per nm²", "hydroxylated α-Al₂O₃(0001), with 15.3 bridging OH per nm²", "hydroxylated α-Al₂O₃(0001), with 5.1 terminal OH and 5.1 bridging OH per nm²", "zinc-blende ZnS(110), with one H₂S for each top Zn, a third of them split into SH and H", "θ-TaN(0001), with a full layer of NH in the places of the next N"], "about": "Plane-wave PAW DFT on slabs in the DFT code, with no zero-point terms. A learned potential proposed the structures, r²SCAN+rVV10 converged them, and any other method is a single point on those. This sort of step missed our check against measurements. Against 4 measured apparent activation energies, of silanes with silica's OH and of water with Al–CH₃, with zero-point terms added, r²SCAN+rVV10 was off by 0.27 eV on average (31% of their mean size), and too low in 2. On the same structures the error was 0.26 eV (30%) in HSE06-D3(BJ), 0.28 eV (33%) in rev-vdW-DF2, 0.48 eV (56%) in RPBE. Of 5 differences over 0.3 eV between those cases, r²SCAN+rVV10 had the right sign in 3, and was off by 0.45 eV (55%) on average. One reference was measured in supercritical CO₂, and one is our slope through two measured rates. No barrier of a metal precursor, or on a nitride, was checked. As a rough test of energies, one molecule's ligand exchanges in r²SCAN+rVV10 released this share of a whole cycle's measured heat, which includes the film's condensation: 72% for Al₂O₃. RPBE has no dispersion term, so can put a state that dispersion binds, as it does a large adsorbed molecule, far too high. The methods' agreement is therefore also counted without it."}, {"for": ["Ge(100)-(2×1), with one H on each dimer atom", "Ge(111), with one H on each top Ge atom", "Si₀.₅Ge₀.₅(100)-(2×1), with one H on each dimer atom"], "about": "Plane-wave PAW DFT on slabs in the DFT code, with no zero-point terms. A learned potential proposed the structures, r²SCAN+rVV10 converged them, and any other method is a single point on those. This sort of step hasn't been checked against measurements. Where 17 of our saddles' energies from the gas were set against experiments, mostly for small molecules on silicon and metals, r²SCAN+rVV10 was off by 0.38 eV on average (70% of their mean size), and too low in 16. On the same structures the error was 0.30 eV (55%) in rev-vdW-DF2, 0.28 eV (51%) in RPBE. RPBE has no dispersion term, so can put a state that dispersion binds, as it does a large adsorbed molecule, far too high. The methods' agreement is therefore also counted without it."}, {"for": ["Si(100)-(2×1), with one H on each dimer atom", "Si(110), with one H on each top Si atom"], "about": "Plane-wave PAW DFT on slabs in the DFT code, with no zero-point terms. A learned potential proposed the structures, r²SCAN+rVV10 converged them, and any other method is a single point on those. This sort of step hasn't been checked against measurements. Where 17 of our saddles' energies from the gas were set against experiments, mostly for small molecules on silicon and metals, r²SCAN+rVV10 was off by 0.38 eV on average (70% of their mean size), and too low in 16. On the same structures the error was 0.30 eV (55%) in rev-vdW-DF2, 0.28 eV (51%) in RPBE. RPBE has no dispersion term, so can put a state that dispersion binds, as it does a large adsorbed molecule, far too high. The methods' agreement is therefore also counted without it. A value “on a cluster” is a hybrid's on the slab, corrected to the named method on a cluster that is cut from it, and so isn't independent of that hybrid's."}], "members": [{"member": "4H-SiC(0001), with one OH on each top Si atom", "note": "Its own record lists a doubt.", "r²SCAN+rVV10": -0.52, "CCSD(T) on a cluster": -0.58, "HSE06-D3(BJ)": -0.55, "rev-vdW-DF2": -0.44, "RPBE": 0.34, "ωB97M-V": -0.59}, {"member": "AlN(10-10), with one NH₂ on each top Al and one H on each top N", "note": "Its own record lists a doubt.", "r²SCAN+rVV10": -0.55, "HSE06-D3(BJ)": -0.59, "rev-vdW-DF2": -0.46, "RPBE": 0.39, "ωB97M-V": -0.61}, {"member": "AlN(10-10), with one OH on each top Al and one H on each top N", "note": "Its own record lists a doubt.", "r²SCAN+rVV10": -0.67, "HSE06-D3(BJ)": -0.7, "rev-vdW-DF2": -0.56, "RPBE": 0.46, "ωB97M-V": -0.7}, {"member": "GaAs(110), with one OH on each top Ga and one H on each top As", "r²SCAN+rVV10": -0.67, "HSE06-D3(BJ)": -0.71, "rev-vdW-DF2": -0.59, "RPBE": 0.3, "ωB97M-V": -0.7}, {"member": "GaN(0001), with OH on three in four of the top Ga atoms and H₂O on the rest", "note": "Its own record lists a doubt.", "r²SCAN+rVV10": -0.57, "HSE06-D3(BJ)": -0.58, "rev-vdW-DF2": -0.46, "RPBE": 0.37, "ωB97M-V": -0.61}, {"member": "Ge(100)-(2×1), with one H on each dimer atom", "r²SCAN+rVV10": -0.46, "HSE06-D3(BJ)": -0.6, "rev-vdW-DF2": -0.42, "RPBE": 0.33, "ωB97M-V": -0.56}, {"member": "Ge(100)-(2×1), with one OH and one H on each dimer, and every OH on the same side of the row", "note": "Its own record lists a doubt.", "r²SCAN+rVV10": -0.76, "CCSD(T) on a cluster": -0.78, "HSE06-D3(BJ)": -0.76, "rev-vdW-DF2": -0.69, "RPBE": 0.43, "ωB97M-V": -0.78}, {"member": "Ge(100)-(2×1), with one SH and one H on each dimer, and every SH on the same side of the row", "r²SCAN+rVV10": -0.53, "CCSD(T) on a cluster": -0.65, "HSE06-D3(BJ)": -0.66, "rev-vdW-DF2": -0.49, "RPBE": 0.35, "ωB97M-V": -0.64}, {"member": "Ge(111), with one H on each top Ge atom", "note": "Its own record lists a doubt.", "r²SCAN+rVV10": -0.42, "HSE06-D3(BJ)": -0.58, "rev-vdW-DF2": -0.39, "RPBE": 0.38, "ωB97M-V": -0.54}, {"member": "Si(100)-(2×1), with one H on each dimer atom", "r²SCAN+rVV10": -0.43, "CCSD(T) on a cluster": -0.52, "HSE06-D3(BJ)": -0.56, "rev-vdW-DF2": -0.44, "RPBE": 0.31, "ωB97M-V": -0.55}, {"member": "Si(110), with one H on each top Si atom", "r²SCAN+rVV10": -0.44, "CCSD(T) on a cluster": -0.53, "HSE06-D3(BJ)": -0.54, "rev-vdW-DF2": -0.43, "RPBE": 0.29, "ωB97M-V": -0.56}, {"member": "Si₀.₅Ge₀.₅(100), with OH on each dimer's Si and H on its Ge, on alternate sides of the row", "r²SCAN+rVV10": -0.73, "CCSD(T) on a cluster": -0.75, "HSE06-D3(BJ)": -0.77, "rev-vdW-DF2": -0.68, "RPBE": 0.38, "ωB97M-V": -0.75}, {"member": "Si₀.₅Ge₀.₅(100)-(2×1), with one H on each dimer atom", "note": "Its own record lists a doubt.", "r²SCAN+rVV10": -0.45, "HSE06-D3(BJ)": -0.6, "rev-vdW-DF2": -0.45, "RPBE": 0.41, "ωB97M-V": -0.58}, {"member": "TiN(111), with a full layer of NH in the places of the next N", "note": "Its own record lists a doubt.", "r²SCAN+rVV10": -0.55, "rev-vdW-DF2": -0.46, "RPBE": 0.52}, {"member": "TiN(111), with a full layer of O in the places of the next N, and H on one O in three", "r²SCAN+rVV10": -0.97, "rev-vdW-DF2": -0.87, "RPBE": 0.38}, {"member": "amorphous Al₂O₃ with 7.2 OH per nm²", "note": "It lies at whichever site of one amorphous patch its own search chose, so a difference from another member can be that of their sites.", "r²SCAN+rVV10": -0.92, "HSE06-D3(BJ)": -0.98, "rev-vdW-DF2": -0.81, "RPBE": 0.37, "ωB97M-V": -0.96}, {"member": "amorphous InGaZnO₄ with 6.9 OH per nm²", "note": "Its own record lists a doubt. It lies at whichever site of one amorphous patch its own search chose, so a difference from another member can be that of their sites.", "r²SCAN+rVV10": -0.96, "HSE06-D3(BJ)": -0.99, "rev-vdW-DF2": -0.78, "RPBE": 0.57, "ωB97M-V": -0.97}, {"member": "amorphous SiO₂ with 4.1 OH per nm²", "note": "It lies at whichever site of one amorphous patch its own search chose, so a difference from another member can be that of their sites.", "r²SCAN+rVV10": -1.1, "CCSD(T) on a cluster": -1.09, "HSE06-D3(BJ)": -1.13, "rev-vdW-DF2": -1.06, "RPBE": 0.32, "ωB97M-V": -1.09}, {"member": "chlorinated α-Al₂O₃(0001), with 5.1 terminal Cl and 5.1 bridging OH per nm²", "r²SCAN+rVV10": -0.33, "HSE06-D3(BJ)": -0.41, "rev-vdW-DF2": -0.29, "RPBE": 0.29, "ωB97M-V": -0.4}, {"member": "hydroxylated anatase TiO₂(001), with 4.7 terminal OH per nm²", "note": "Its own record lists a doubt. Its path starts with one bond already parted, for which no saddle was located.", "r²SCAN+rVV10": -0.9, "HSE06-D3(BJ)": -0.94, "rev-vdW-DF2": -0.81, "RPBE": 0.19}, {"member": "hydroxylated bixbyite In₂O₃(111), with 3.4 bridging OH per nm²", "note": "Its own record lists a doubt. In its adsorbed state a bond of the surface's own has already changed. Its largest rise ends at a product far above its lowest.", "r²SCAN+rVV10": -0.95, "HSE06-D3(BJ)": -1.1, "rev-vdW-DF2": -0.7, "RPBE": 0.71, "ωB97M-V": -0.86}, {"member": "hydroxylated bixbyite Y₂O₃(111), with 3.1 bridging OH per nm²", "note": "Its own record lists a doubt. Its largest rise ends at a product far above its lowest.", "r²SCAN+rVV10": -1.46, "HSE06-D3(BJ)": -1.72, "rev-vdW-DF2": -1.11, "RPBE": 0.21, "ωB97M-V": -1.45}, {"member": "hydroxylated hexagonal La₂O₃(0001), with 10.0 OH per nm²", "note": "Its own record lists a doubt.", "r²SCAN+rVV10": -1.01, "HSE06-D3(BJ)": -1.25, "rev-vdW-DF2": -0.75, "RPBE": 0.78, "ωB97M-V": -1.0}, {"member": "hydroxylated monoclinic HfO₂(-111), with 2.3 terminal OH and 2.3 bridging OH per nm²", "note": "Its own record lists a doubt.", "r²SCAN+rVV10": -1.02, "HSE06-D3(BJ)": -1.14, "rev-vdW-DF2": -0.81, "RPBE": 0.42, "ωB97M-V": -1.07}, {"member": "hydroxylated monoclinic HfO₂(-111), with 2.3 terminal OH, 2.3 bridging OH and 2.3 H₂O per nm²", "note": "Its own record lists a doubt. Its largest rise ends at a product far above its lowest.", "r²SCAN+rVV10": -0.76, "HSE06-D3(BJ)": -0.86, "rev-vdW-DF2": -0.58, "RPBE": 0.5, "ωB97M-V": -0.8}, {"member": "hydroxylated monoclinic ZrO₂(-111), with 2.3 terminal OH, 2.3 bridging OH and 2.3 H₂O per nm²", "note": "Its own record lists a doubt. In its adsorbed state a bond of the surface's own has already changed. Its largest rise ends at a product far above its lowest.", "r²SCAN+rVV10": -1.1, "HSE06-D3(BJ)": -1.42, "rev-vdW-DF2": -0.79, "RPBE": 0.97, "ωB97M-V": -1.02}, {"member": "hydroxylated rutile SnO₂(110), with 4.7 terminal OH and 4.7 bridging OH per nm²", "note": "Its own record lists a doubt.", "r²SCAN+rVV10": -0.63, "HSE06-D3(BJ)": -0.66, "rev-vdW-DF2": -0.54, "RPBE": 0.43}, {"member": "hydroxylated wurtzite ZnO(0001), with 5.6 bridging OH per nm²", "note": "Its own record lists a doubt. In its adsorbed state a bond of the surface's own has already changed. Its largest rise ends at a product far above its lowest.", "r²SCAN+rVV10": -1.44, "HSE06-D3(BJ)": -1.58, "rev-vdW-DF2": -1.18, "RPBE": -0.03}, {"member": "hydroxylated wurtzite ZnO(10-10), with 3.0 terminal OH, 3.0 bridging OH and 3.0 H₂O per nm²", "note": "Its own record lists a doubt. Its path starts with one bond already parted, for which no saddle was located. Its largest rise ends at a product far above its lowest. Its barrier is out of a deeper well, in which a bond has already changed.", "r²SCAN+rVV10": -0.71, "HSE06-D3(BJ)": -0.7, "rev-vdW-DF2": -0.59, "RPBE": 0.38}, {"member": "hydroxylated α-Al₂O₃(0001), with 15.3 bridging OH per nm²", "r²SCAN+rVV10": -0.66, "HSE06-D3(BJ)": -0.76, "rev-vdW-DF2": -0.57, "RPBE": 0.5, "ωB97M-V": -0.74}, {"member": "hydroxylated α-Al₂O₃(0001), with 5.1 terminal OH and 5.1 bridging OH per nm²", "r²SCAN+rVV10": -0.75, "HSE06-D3(BJ)": -0.79, "rev-vdW-DF2": -0.62, "RPBE": 0.36, "ωB97M-V": -0.76}, {"member": "zinc-blende ZnS(110), with one H₂S for each top Zn, a third of them split into SH and H", "note": "Its own record lists a doubt. Its largest rise ends at a product far above its lowest.", "r²SCAN+rVV10": -0.47, "HSE06-D3(BJ)": -0.54, "rev-vdW-DF2": -0.43, "RPBE": 0.39, "ωB97M-V": -0.55}, {"member": "α-cristobalite SiO₂(101) with 4.9 single silanols per nm²", "r²SCAN+rVV10": -0.82, "CCSD(T) on a cluster": -0.82, "HSE06-D3(BJ)": -0.85, "rev-vdW-DF2": -0.75, "RPBE": 0.27, "ωB97M-V": -0.82}, {"member": "α-quartz SiO₂(0001) with 9.7 geminal silanols per nm²", "r²SCAN+rVV10": -0.7, "CCSD(T) on a cluster": -0.66, "HSE06-D3(BJ)": -0.66, "rev-vdW-DF2": -0.61, "RPBE": 0.38, "ωB97M-V": -0.66}, {"member": "α-quartz SiO₂(10-10) with 7.6 vicinal silanols per nm²", "r²SCAN+rVV10": -0.76, "CCSD(T) on a cluster": -0.75, "HSE06-D3(BJ)": -0.74, "rev-vdW-DF2": -0.66, "RPBE": 0.46, "ωB97M-V": -0.76}, {"member": "β-Si₃N₄(0001) with 6.0 NH₂ and 6.0 NH per nm²", "r²SCAN+rVV10": -0.54, "CCSD(T) on a cluster": -0.6, "HSE06-D3(BJ)": -0.61, "rev-vdW-DF2": -0.46, "RPBE": 0.39, "ωB97M-V": -0.6}, {"member": "θ-TaN(0001), with a full layer of NH in the places of the next N", "note": "Its own record lists a doubt.", "r²SCAN+rVV10": -0.64, "rev-vdW-DF2": -0.45, "RPBE": 0.41}], "agreement": {"margin": 0.03, "all methods but CCSD(T) on a cluster and RPBE": {"on_each_member's_sign": {"agree": 37, "disagree": 0}, "on_each_pair's_order": {"agree": 519, "disagree": 28, "too_close_to_tell": 119}}, "all methods": {"on_each_member's_sign": {"agree": 0, "disagree": 36, "too_close_to_tell": 1}, "on_each_pair's_order": {"agree": 186, "disagree": 323, "too_close_to_tell": 157}}, "rev-vdW-DF2 against r²SCAN+rVV10": {"on_each_member's_sign": {"agree": 37, "disagree": 0}, "on_each_pair's_order": {"agree": 541, "disagree": 8, "too_close_to_tell": 117}, "mean_difference": 0.113, "mean_absolute_difference_as_percent_of_the_mean_size": 15.3, "mean_absolute_difference_in_changes_between_members_as_percent_of_their_mean_size": 31.2}, "HSE06-D3(BJ) against r²SCAN+rVV10": {"on_each_member's_sign": {"agree": 34, "disagree": 0}, "on_each_pair's_order": {"agree": 477, "disagree": 7, "too_close_to_tell": 77}, "mean_difference": -0.0835, "mean_absolute_difference_as_percent_of_the_mean_size": 11.8, "mean_absolute_difference_in_changes_between_members_as_percent_of_their_mean_size": 28.6}, "ωB97M-V against r²SCAN+rVV10": {"on_each_member's_sign": {"agree": 30, "disagree": 0}, "on_each_pair's_order": {"agree": 373, "disagree": 2, "too_close_to_tell": 60}, "mean_difference": -0.039, "mean_absolute_difference_as_percent_of_the_mean_size": 7.7, "mean_absolute_difference_in_changes_between_members_as_percent_of_their_mean_size": 22.2}, "RPBE against r²SCAN+rVV10": {"on_each_member's_sign": {"agree": 0, "disagree": 36, "too_close_to_tell": 1}, "on_each_pair's_order": {"agree": 205, "disagree": 292, "too_close_to_tell": 169}, "mean_difference": 1.14, "mean_absolute_difference_as_percent_of_the_mean_size": 154.5, "mean_absolute_difference_in_changes_between_members_as_percent_of_their_mean_size": 118.2}, "CCSD(T) on a cluster against r²SCAN+rVV10": {"on_each_member's_sign": {"agree": 11, "disagree": 0}, "on_each_pair's_order": {"agree": 46, "disagree": 0, "too_close_to_tell": 9}, "mean_difference": -0.0364, "mean_absolute_difference_as_percent_of_the_mean_size": 7.1, "mean_absolute_difference_in_changes_between_members_as_percent_of_their_mean_size": 26.6}}}, {"quantity": "the reaction energy, in eV", "methods_and_checks": [{"for": ["4H-SiC(0001), with one OH on each top Si atom", "Ge(100)-(2×1), with one OH and one H on each dimer, and every OH on the same side of the row", "Ge(100)-(2×1), with one SH and one H on each dimer, and every SH on the same side of the row", "Si₀.₅Ge₀.₅(100), with OH on each dimer's Si and H on its Ge, on alternate sides of the row", "amorphous SiO₂ with 4.1 OH per nm²", "α-cristobalite SiO₂(101) with 4.9 single silanols per nm²", "α-quartz SiO₂(0001) with 9.7 geminal silanols per nm²", "α-quartz SiO₂(10-10) with 7.6 vicinal silanols per nm²", "β-Si₃N₄(0001) with 6.0 NH₂ and 6.0 NH per nm²"], "about": "Plane-wave PAW DFT on slabs in the DFT code, with no zero-point terms. A learned potential proposed the structures, r²SCAN+rVV10 converged them, and any other method is a single point on those. This sort of step missed our check against measurements. Against 4 measured apparent activation energies, of silanes with silica's OH and of water with Al–CH₃, with zero-point terms added, r²SCAN+rVV10 was off by 0.27 eV on average (31% of their mean size), and too low in 2. On the same structures the error was 0.26 eV (30%) in HSE06-D3(BJ), 0.28 eV (33%) in rev-vdW-DF2, 0.48 eV (56%) in RPBE. Of 5 differences over 0.3 eV between those cases, r²SCAN+rVV10 had the right sign in 3, and was off by 0.45 eV (55%) on average. One reference was measured in supercritical CO₂, and one is our slope through two measured rates. No barrier of a metal precursor, or on a nitride, was checked. As a rough test of energies, one molecule's ligand exchanges in r²SCAN+rVV10 released this share of a whole cycle's measured heat, which includes the film's condensation: 72% for Al₂O₃. RPBE has no dispersion term, so can put a state that dispersion binds, as it does a large adsorbed molecule, far too high. The methods' agreement is therefore also counted without it. A value “on a cluster” is a hybrid's on the slab, corrected to the named method on a cluster that is cut from it, and so isn't independent of that hybrid's."}, {"for": ["AlN(10-10), with one NH₂ on each top Al and one H on each top N", "AlN(10-10), with one OH on each top Al and one H on each top N", "GaAs(110), with one OH on each top Ga and one H on each top As", "GaN(0001), with OH on three in four of the top Ga atoms and H₂O on the rest", "TiN(111), with a full layer of NH in the places of the next N", "TiN(111), with a full layer of O in the places of the next N, and H on one O in three", "amorphous Al₂O₃ with 7.2 OH per nm²", "amorphous InGaZnO₄ with 6.9 OH per nm²", "chlorinated α-Al₂O₃(0001), with 5.1 terminal Cl and 5.1 bridging OH per nm²", "hydroxylated anatase TiO₂(001), with 4.7 terminal OH per nm²", "hydroxylated bixbyite In₂O₃(111), with 3.4 bridging OH per nm²", "hydroxylated bixbyite Y₂O₃(111), with 3.1 bridging OH per nm²", "hydroxylated hexagonal La₂O₃(0001), with 10.0 OH per nm²", "hydroxylated monoclinic HfO₂(-111), with 2.3 terminal OH and 2.3 bridging OH per nm²", "hydroxylated monoclinic HfO₂(-111), with 2.3 terminal OH, 2.3 bridging OH and 2.3 H₂O per nm²", "hydroxylated monoclinic ZrO₂(-111), with 2.3 terminal OH, 2.3 bridging OH and 2.3 H₂O per nm²", "hydroxylated rutile SnO₂(110), with 4.7 terminal OH and 4.7 bridging OH per nm²", "hydroxylated wurtzite ZnO(0001), with 5.6 bridging OH per nm²", "hydroxylated wurtzite ZnO(10-10), with 3.0 terminal OH, 3.0 bridging OH and 3.0 H₂O per nm²", "hydroxylated α-Al₂O₃(0001), with 15.3 bridging OH per nm²", "hydroxylated α-Al₂O₃(0001), with 5.1 terminal OH and 5.1 bridging OH per nm²", "zinc-blende ZnS(110), with one H₂S for each top Zn, a third of them split into SH and H", "θ-TaN(0001), with a full layer of NH in the places of the next N"], "about": "Plane-wave PAW DFT on slabs in the DFT code, with no zero-point terms. A learned potential proposed the structures, r²SCAN+rVV10 converged them, and any other method is a single point on those. This sort of step missed our check against measurements. Against 4 measured apparent activation energies, of silanes with silica's OH and of water with Al–CH₃, with zero-point terms added, r²SCAN+rVV10 was off by 0.27 eV on average (31% of their mean size), and too low in 2. On the same structures the error was 0.26 eV (30%) in HSE06-D3(BJ), 0.28 eV (33%) in rev-vdW-DF2, 0.48 eV (56%) in RPBE. Of 5 differences over 0.3 eV between those cases, r²SCAN+rVV10 had the right sign in 3, and was off by 0.45 eV (55%) on average. One reference was measured in supercritical CO₂, and one is our slope through two measured rates. No barrier of a metal precursor, or on a nitride, was checked. As a rough test of energies, one molecule's ligand exchanges in r²SCAN+rVV10 released this share of a whole cycle's measured heat, which includes the film's condensation: 72% for Al₂O₃. RPBE has no dispersion term, so can put a state that dispersion binds, as it does a large adsorbed molecule, far too high. The methods' agreement is therefore also counted without it."}, {"for": ["Ge(100)-(2×1), with one H on each dimer atom", "Ge(111), with one H on each top Ge atom", "Si₀.₅Ge₀.₅(100)-(2×1), with one H on each dimer atom"], "about": "Plane-wave PAW DFT on slabs in the DFT code, with no zero-point terms. A learned potential proposed the structures, r²SCAN+rVV10 converged them, and any other method is a single point on those. This sort of step hasn't been checked against measurements. Where 17 of our saddles' energies from the gas were set against experiments, mostly for small molecules on silicon and metals, r²SCAN+rVV10 was off by 0.38 eV on average (70% of their mean size), and too low in 16. On the same structures the error was 0.30 eV (55%) in rev-vdW-DF2, 0.28 eV (51%) in RPBE. RPBE has no dispersion term, so can put a state that dispersion binds, as it does a large adsorbed molecule, far too high. The methods' agreement is therefore also counted without it."}, {"for": ["Si(100)-(2×1), with one H on each dimer atom", "Si(110), with one H on each top Si atom"], "about": "Plane-wave PAW DFT on slabs in the DFT code, with no zero-point terms. A learned potential proposed the structures, r²SCAN+rVV10 converged them, and any other method is a single point on those. This sort of step hasn't been checked against measurements. Where 17 of our saddles' energies from the gas were set against experiments, mostly for small molecules on silicon and metals, r²SCAN+rVV10 was off by 0.38 eV on average (70% of their mean size), and too low in 16. On the same structures the error was 0.30 eV (55%) in rev-vdW-DF2, 0.28 eV (51%) in RPBE. RPBE has no dispersion term, so can put a state that dispersion binds, as it does a large adsorbed molecule, far too high. The methods' agreement is therefore also counted without it. A value “on a cluster” is a hybrid's on the slab, corrected to the named method on a cluster that is cut from it, and so isn't independent of that hybrid's."}], "members": [{"member": "4H-SiC(0001), with one OH on each top Si atom", "note": "Its own record lists a doubt.", "r²SCAN+rVV10": -0.6, "CCSD(T) on a cluster": -0.66, "HSE06-D3(BJ)": -0.63, "rev-vdW-DF2": -0.52, "RPBE": -0.32, "ωB97M-V": -0.62}, {"member": "AlN(10-10), with one NH₂ on each top Al and one H on each top N", "note": "Its own record lists a doubt.", "r²SCAN+rVV10": -0.38, "HSE06-D3(BJ)": -0.45, "rev-vdW-DF2": -0.32, "RPBE": -0.18, "ωB97M-V": -0.38}, {"member": "AlN(10-10), with one OH on each top Al and one H on each top N", "note": "Its own record lists a doubt.", "r²SCAN+rVV10": -0.8, "HSE06-D3(BJ)": -0.84, "rev-vdW-DF2": -0.72, "RPBE": -0.64, "ωB97M-V": -0.8}, {"member": "GaAs(110), with one OH on each top Ga and one H on each top As", "r²SCAN+rVV10": -0.83, "HSE06-D3(BJ)": -0.87, "rev-vdW-DF2": -0.77, "RPBE": -0.7, "ωB97M-V": -0.82}, {"member": "GaN(0001), with OH on three in four of the top Ga atoms and H₂O on the rest", "note": "Its own record lists a doubt.", "r²SCAN+rVV10": -0.75, "HSE06-D3(BJ)": -0.79, "rev-vdW-DF2": -0.64, "RPBE": -0.46, "ωB97M-V": -0.75}, {"member": "Ge(100)-(2×1), with one H on each dimer atom", "r²SCAN+rVV10": -0.15, "HSE06-D3(BJ)": -0.31, "rev-vdW-DF2": -0.18, "RPBE": -0.25, "ωB97M-V": -0.09}, {"member": "Ge(100)-(2×1), with one OH and one H on each dimer, and every OH on the same side of the row", "note": "Its own record lists a doubt. In RPBE another of its products lies lower.", "r²SCAN+rVV10": -0.77, "HSE06-D3(BJ)": -0.81, "rev-vdW-DF2": -0.71, "RPBE": -0.51, "ωB97M-V": -0.8}, {"member": "Ge(100)-(2×1), with one SH and one H on each dimer, and every SH on the same side of the row", "r²SCAN+rVV10": -0.51, "CCSD(T) on a cluster": -0.54, "HSE06-D3(BJ)": -0.64, "rev-vdW-DF2": -0.45, "RPBE": -0.22, "ωB97M-V": -0.54}, {"member": "Ge(111), with one H on each top Ge atom", "note": "Its own record lists a doubt.", "r²SCAN+rVV10": -0.15, "HSE06-D3(BJ)": -0.32, "rev-vdW-DF2": -0.18, "RPBE": -0.21, "ωB97M-V": -0.11}, {"member": "Si(100)-(2×1), with one H on each dimer atom", "r²SCAN+rVV10": -0.02, "CCSD(T) on a cluster": 0.01, "HSE06-D3(BJ)": -0.19, "rev-vdW-DF2": -0.06, "RPBE": -0.12, "ωB97M-V": 0.05}, {"member": "Si(110), with one H on each top Si atom", "r²SCAN+rVV10": 0.07, "CCSD(T) on a cluster": 0.09, "HSE06-D3(BJ)": -0.11, "rev-vdW-DF2": 0.04, "RPBE": 0.06, "ωB97M-V": 0.13}, {"member": "Si₀.₅Ge₀.₅(100), with OH on each dimer's Si and H on its Ge, on alternate sides of the row", "r²SCAN+rVV10": -0.84, "CCSD(T) on a cluster": -0.9, "HSE06-D3(BJ)": -0.89, "rev-vdW-DF2": -0.8, "RPBE": -0.7, "ωB97M-V": -0.86}, {"member": "Si₀.₅Ge₀.₅(100)-(2×1), with one H on each dimer atom", "note": "Its own record lists a doubt.", "r²SCAN+rVV10": -0.03, "HSE06-D3(BJ)": -0.19, "rev-vdW-DF2": -0.06, "RPBE": -0.13, "ωB97M-V": 0.05}, {"member": "TiN(111), with a full layer of NH in the places of the next N", "note": "Its own record lists a doubt.", "r²SCAN+rVV10": -0.83, "rev-vdW-DF2": -0.78, "RPBE": -0.52}, {"member": "TiN(111), with a full layer of O in the places of the next N, and H on one O in three", "r²SCAN+rVV10": -0.77, "rev-vdW-DF2": -0.74, "RPBE": -0.56}, {"member": "amorphous Al₂O₃ with 7.2 OH per nm²", "note": "It lies at whichever site of one amorphous patch its own search chose, so a difference from another member can be that of their sites.", "r²SCAN+rVV10": -1.03, "HSE06-D3(BJ)": -1.04, "rev-vdW-DF2": -0.94, "RPBE": -0.72, "ωB97M-V": -1.02}, {"member": "amorphous InGaZnO₄ with 6.9 OH per nm²", "note": "Its own record lists a doubt. It lies at whichever site of one amorphous patch its own search chose, so a difference from another member can be that of their sites.", "r²SCAN+rVV10": -0.92, "HSE06-D3(BJ)": -0.96, "rev-vdW-DF2": -0.84, "RPBE": -0.71, "ωB97M-V": -0.91}, {"member": "amorphous SiO₂ with 4.1 OH per nm²", "note": "It lies at whichever site of one amorphous patch its own search chose, so a difference from another member can be that of their sites.", "r²SCAN+rVV10": -0.82, "HSE06-D3(BJ)": -0.85, "rev-vdW-DF2": -0.79, "RPBE": -0.69, "ωB97M-V": -0.79}, {"member": "chlorinated α-Al₂O₃(0001), with 5.1 terminal Cl and 5.1 bridging OH per nm²", "r²SCAN+rVV10": 0.24, "HSE06-D3(BJ)": 0.05, "rev-vdW-DF2": 0.25, "RPBE": 0.82, "ωB97M-V": 0.26}, {"member": "hydroxylated anatase TiO₂(001), with 4.7 terminal OH per nm²", "note": "Its own record lists a doubt.", "r²SCAN+rVV10": -0.78, "HSE06-D3(BJ)": -0.82, "rev-vdW-DF2": -0.72, "RPBE": -0.68}, {"member": "hydroxylated bixbyite In₂O₃(111), with 3.4 bridging OH per nm²", "note": "Its own record lists a doubt. Its largest rise ends at a product far above its lowest.", "r²SCAN+rVV10": -0.96, "HSE06-D3(BJ)": -0.99, "rev-vdW-DF2": -0.82, "RPBE": -0.66, "ωB97M-V": -0.92}, {"member": "hydroxylated bixbyite Y₂O₃(111), with 3.1 bridging OH per nm²", "note": "Its own record lists a doubt. Its largest rise ends at a product far above its lowest.", "r²SCAN+rVV10": -1.02, "HSE06-D3(BJ)": -1.11, "rev-vdW-DF2": -0.92, "RPBE": -0.83, "ωB97M-V": -0.97}, {"member": "hydroxylated hexagonal La₂O₃(0001), with 10.0 OH per nm²", "note": "Its own record lists a doubt.", "r²SCAN+rVV10": -1.13, "HSE06-D3(BJ)": -1.21, "rev-vdW-DF2": -1.01, "RPBE": -0.85, "ωB97M-V": -1.13}, {"member": "hydroxylated monoclinic HfO₂(-111), with 2.3 terminal OH and 2.3 bridging OH per nm²", "note": "Its own record lists a doubt. In rev-vdW-DF2 and RPBE another of its products lies lower.", "r²SCAN+rVV10": -1.08, "HSE06-D3(BJ)": -1.2, "rev-vdW-DF2": -0.77, "RPBE": -0.34, "ωB97M-V": -0.99}, {"member": "hydroxylated monoclinic HfO₂(-111), with 2.3 terminal OH, 2.3 bridging OH and 2.3 H₂O per nm²", "note": "Its own record lists a doubt. Its largest rise ends at a product far above its lowest.", "r²SCAN+rVV10": -1.01, "HSE06-D3(BJ)": -1.04, "rev-vdW-DF2": -0.86, "RPBE": -0.59, "ωB97M-V": -0.98}, {"member": "hydroxylated monoclinic ZrO₂(-111), with 2.3 terminal OH, 2.3 bridging OH and 2.3 H₂O per nm²", "note": "Its own record lists a doubt. Its largest rise ends at a product far above its lowest.", "r²SCAN+rVV10": -1.0, "HSE06-D3(BJ)": -1.06, "rev-vdW-DF2": -0.88, "RPBE": -0.62, "ωB97M-V": -0.99}, {"member": "hydroxylated rutile SnO₂(110), with 4.7 terminal OH and 4.7 bridging OH per nm²", "note": "Its own record lists a doubt.", "r²SCAN+rVV10": -0.69, "HSE06-D3(BJ)": -0.73, "rev-vdW-DF2": -0.61, "RPBE": -0.5}, {"member": "hydroxylated wurtzite ZnO(0001), with 5.6 bridging OH per nm²", "note": "Its own record lists a doubt. Its largest rise ends at a product far above its lowest.", "r²SCAN+rVV10": -0.97, "HSE06-D3(BJ)": -1.03, "rev-vdW-DF2": -0.89, "RPBE": -0.84}, {"member": "hydroxylated wurtzite ZnO(10-10), with 3.0 terminal OH, 3.0 bridging OH and 3.0 H₂O per nm²", "note": "Its own record lists a doubt. Its largest rise ends at a product far above its lowest. Its barrier is out of a deeper well, in which a bond has already changed.", "r²SCAN+rVV10": -0.76, "HSE06-D3(BJ)": -0.79, "rev-vdW-DF2": -0.68, "RPBE": -0.64}, {"member": "hydroxylated α-Al₂O₃(0001), with 15.3 bridging OH per nm²", "r²SCAN+rVV10": -0.86, "HSE06-D3(BJ)": -0.91, "rev-vdW-DF2": -0.79, "RPBE": -0.52, "ωB97M-V": -0.86}, {"member": "hydroxylated α-Al₂O₃(0001), with 5.1 terminal OH and 5.1 bridging OH per nm²", "r²SCAN+rVV10": -0.88, "HSE06-D3(BJ)": -0.92, "rev-vdW-DF2": -0.81, "RPBE": -0.76, "ωB97M-V": -0.86}, {"member": "zinc-blende ZnS(110), with one H₂S for each top Zn, a third of them split into SH and H", "note": "Its own record lists a doubt. Its largest rise ends at a product far above its lowest.", "r²SCAN+rVV10": -0.42, "HSE06-D3(BJ)": -0.5, "rev-vdW-DF2": -0.39, "RPBE": -0.37, "ωB97M-V": -0.41}, {"member": "α-cristobalite SiO₂(101) with 4.9 single silanols per nm²", "r²SCAN+rVV10": -0.75, "CCSD(T) on a cluster": -0.78, "HSE06-D3(BJ)": -0.78, "rev-vdW-DF2": -0.69, "RPBE": -0.7, "ωB97M-V": -0.74}, {"member": "α-quartz SiO₂(0001) with 9.7 geminal silanols per nm²", "r²SCAN+rVV10": -0.6, "CCSD(T) on a cluster": -0.64, "HSE06-D3(BJ)": -0.6, "rev-vdW-DF2": -0.54, "RPBE": -0.48, "ωB97M-V": -0.6}, {"member": "α-quartz SiO₂(10-10) with 7.6 vicinal silanols per nm²", "r²SCAN+rVV10": -0.65, "CCSD(T) on a cluster": -0.7, "HSE06-D3(BJ)": -0.66, "rev-vdW-DF2": -0.59, "RPBE": -0.47, "ωB97M-V": -0.67}, {"member": "β-Si₃N₄(0001) with 6.0 NH₂ and 6.0 NH per nm²", "r²SCAN+rVV10": -0.43, "CCSD(T) on a cluster": -0.45, "HSE06-D3(BJ)": -0.51, "rev-vdW-DF2": -0.4, "RPBE": -0.3, "ωB97M-V": -0.43}, {"member": "θ-TaN(0001), with a full layer of NH in the places of the next N", "note": "Its own record lists a doubt.", "r²SCAN+rVV10": -0.85, "rev-vdW-DF2": -0.69, "RPBE": -0.41}], "agreement": {"margin": 0.03, "all methods but CCSD(T) on a cluster and RPBE": {"on_each_member's_sign": {"agree": 34, "disagree": 3}, "on_each_pair's_order": {"agree": 570, "disagree": 11, "too_close_to_tell": 85}}, "all methods": {"on_each_member's_sign": {"agree": 34, "disagree": 3}, "on_each_pair's_order": {"agree": 483, "disagree": 84, "too_close_to_tell": 99}}, "rev-vdW-DF2 against r²SCAN+rVV10": {"on_each_member's_sign": {"agree": 35, "disagree": 0, "too_close_to_tell": 2}, "on_each_pair's_order": {"agree": 580, "disagree": 9, "too_close_to_tell": 77}, "mean_difference": 0.0665, "mean_absolute_difference_as_percent_of_the_mean_size": 11.0, "mean_absolute_difference_in_changes_between_members_as_percent_of_their_mean_size": 17.6}, "HSE06-D3(BJ) against r²SCAN+rVV10": {"on_each_member's_sign": {"agree": 31, "disagree": 1, "too_close_to_tell": 2}, "on_each_pair's_order": {"agree": 519, "disagree": 1, "too_close_to_tell": 41}, "mean_difference": -0.0712, "mean_absolute_difference_as_percent_of_the_mean_size": 10.6, "mean_absolute_difference_in_changes_between_members_as_percent_of_their_mean_size": 14.8}, "ωB97M-V against r²SCAN+rVV10": {"on_each_member's_sign": {"agree": 28, "disagree": 0, "too_close_to_tell": 2}, "on_each_pair's_order": {"agree": 404, "disagree": 0, "too_close_to_tell": 31}, "mean_difference": 0.0177, "mean_absolute_difference_as_percent_of_the_mean_size": 3.9, "mean_absolute_difference_in_changes_between_members_as_percent_of_their_mean_size": 8.4}, "RPBE against r²SCAN+rVV10": {"on_each_member's_sign": {"agree": 35, "disagree": 0, "too_close_to_tell": 2}, "on_each_pair's_order": {"agree": 496, "disagree": 77, "too_close_to_tell": 93}, "mean_difference": 0.2, "mean_absolute_difference_as_percent_of_the_mean_size": 32.1, "mean_absolute_difference_in_changes_between_members_as_percent_of_their_mean_size": 51.7}, "CCSD(T) on a cluster against r²SCAN+rVV10": {"on_each_member's_sign": {"agree": 8, "disagree": 0, "too_close_to_tell": 1}, "on_each_pair's_order": {"agree": 35, "disagree": 0, "too_close_to_tell": 1}, "mean_difference": -0.0267, "mean_absolute_difference_as_percent_of_the_mean_size": 7.6, "mean_absolute_difference_in_changes_between_members_as_percent_of_their_mean_size": 10.5}}}]}